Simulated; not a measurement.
{"material": "Br in Cu at 750 K", "family": "solutes at the grain boundaries of a chip's metals", "design": {"metal": "Cu", "solute": "Br", "kelvin": 750}, "subject": "A solute's segregation to high-angle grain boundaries of a metal", "method": "The DFT code: r²SCAN with PAW at 420 eV and Gaussian smearing of 0.2 eV, extrapolated to none, with spin where the host is Ni, and a starting spin on solutes that may keep one. One solute lies in a cube of 108 atoms, or at one of three high-angle boundaries in a periodic bicrystal of 88 to 100. The learned potential PET-OMat (or PET-MAD, for O and F in Ni) picks up to four sites at each, and DFT relaxes them. The boundaries' widths, the harmonic vibrations and the thermal expansion come from such a potential. White and Coghlan's isotherm combines the sites. Each energy is corrected, from DFT's stress, for the strain that the cell would release if the grain could swell or the boundary widen. The boundary's stiffness is the potential's.", "check_against_measurements": {"summary": "Fourteen pairs, eleven in Cu or Ni and one each in Al, Pt and Nb, were compared with tracer diffusion, Auger spectra, microanalysis and boundary energies (among them Divinski and co-workers' on Ag, Bi, Ge and Ni in Cu), whose methods can differ by 0.3 eV, and by 0.9 for Fe in Cu. The change between two solutes, which was tested only in Cu and Ni, was 0.28 eV off, against 0.46 for predicting no change (in Cu alone, 0.27 against 0.34), with 17 of 18 large changes in the right direction, and our values were on average 0.2 eV too strong, and up to 0.5, or 0.7 for Co in Nb, a metal that isn't offered because one of our boundaries in it is unsound. The measured values were about 0.6 of ours, so the error grows with the strength, and none stronger than −1.1 eV was checked outside Fe. In Fe, which isn't offered, ten pairs did worse than predicting no change (0.55 against 0.35). Six more pairs, whose measurements are probably only bounds, came out 0.2 to 0.7 eV stronger than those, and nothing checks a solute in Ag, the deepest site or the added volume. The clean boundaries' energies, which the reports print, failed a check against hot metals (0.92 J/m² in Cu, against 0.63).", "properties": {"free energy of segregation to the boundaries": {"bar": "missed, with an error in a change of 0.28 eV on the fourteen pairs that we picked after seeing the measurements and before calculating, which is just at the bar and beats the 0.46 of predicting no change, and of 0.47 eV, with 12 of 18 large changes in the right direction, under the rules as first written, where predicting no change gives 0.39", "least_change_taken_as_resolved": "0.55 eV"}}, "failed": {"a clean boundary's energy": "an error in a change of 0.60 in the logarithm, against a bar of 0.30 and 0.50 for predicting no change"}}, "limits": "Three ordered boundaries stand for a polycrystal's. The sites fill independently, so solutes neither attract nor repel one another, beyond their own images 7 to 10 Å away. Whether the solute would dissolve or precipitate isn't tested. A site is set aside if the boundary rebuilds around it and stays so without the solute. In the small cell one grain can slide about 1 Å towards a solute. Such sites are kept, and their number is rough. A solute with no preference comes out near −0.05 eV, since the sites that are counted can make several monolayers. A solute with spin starts from one state in each cell, and no lower one is sought. In test cells of non-magnetic metals, of which only Cu's had a grain boundary, other starts lowered none by more than 0.13 eV, except Co in Au (0.7 eV).", "values": [{"property": "volume that one dissolved atom adds", "value": 11.779, "unit": "Å³"}, {"property": "free energy of segregation to the boundaries", "value": -1.093, "unit": "eV"}, {"property": "segregation energy at the deepest site that was calculated", "value": -1.353, "unit": "eV"}], "free_energy_of_segregation_eV_by_kelvin": {"400": -1.175, "500": -1.148, "600": -1.124, "700": -1.102, "800": -1.083, "900": -1.065}, "report": "Cu is fcc here, with a = 3.577 Å and a bulk modulus of 163 GPa.\nIn the grain, Br (in place of one Cu, 12 neighbours at 2.63 Å and the next at 3.60) changes the volume by +11.78 Å³, or +103% of one Cu atom's. The learned potential PET-OMat relaxed that cell, and r²SCAN's forces on it were too small to ask for a further step.\nThe energy to move one Br from the grain to each site, without vibrations, so that a negative one attracts it. The learned potential PET-OMat picked and first relaxed these sites, and r²SCAN in the DFT code relaxed them further wherever its forces asked for that. A site's number names a place in that clean boundary, and is the same for every solute in this metal. Its count can take in other sites that are nearly alike.\n  Σ5(210) tilt, clean 1.04 J/m² at 0 K:\n    -1.35 eV, counted as 14.0 sites/nm² (in place of one Cu, 0.3 Å from site 1, with like sites only 2.27 Å apart, 10 neighbours at 2.31–3.01 Å and the next at 3.41)\n    -1.20 eV, counted as 7.0 sites/nm² (in place of one Cu, 0.2 Å from site 3, 12 neighbours at 2.61–2.87 Å and the next at 3.57)\n    -0.99 eV, counted as 14.0 sites/nm² (in place of one Cu, 0.6 Å from site 2, 5 neighbours at 2.52–2.55 Å and the next at 2.87)\n  Σ9(221) tilt, clean 0.86 J/m² at 0 K:\n    -0.83 eV, counted as 5.2 sites/nm² (in place of one Cu, 0.1 Å from site 2, with like sites only 2.53 Å apart, 10 neighbours at 2.49–2.77 Å and the next at 3.48)\n    -0.77 eV, counted as 5.2 sites/nm² (in place of one Cu, 0.2 Å from site 3, with like sites only 2.53 Å apart, 11 neighbours at 2.39–3.02 Å and the next at 3.45)\n    -0.74 eV, counted as 5.2 sites/nm² (in place of one Cu, 0.2 Å from site 4, with like sites only 2.53 Å apart, 11 neighbours at 2.40–2.92 Å and the next at 3.43)\n    Sites set aside, since the metal stayed rebuilt in the potential once the solute was gone: 2.\n  Σ5(100) twist, clean 0.87 J/m² at 0 K:\n    -1.05 eV, counted as 25.0 sites/nm² (in place of one Cu, 0.2 Å from site 1, with like sites only 2.35 Å apart, 10 neighbours at 2.41–2.88 Å and the next at 3.25)\n    -0.95 eV, counted as 6.3 sites/nm² (in place of one Cu, 0.1 Å from site 2, 12 neighbours at 2.65–2.83 Å and the next at 3.53)\n    -0.92 eV, counted as 6.3 sites/nm² (in place of one Cu, 0.4 Å from site 4, 12 neighbours at 2.62–2.87 Å and the next at 3.55)\nTo the three boundaries together, at 750 K and a quarter of a monolayer, the free energy of segregation is -1.09 eV. It would be -1.20 without the vibrations and thermal expansion, which are the learned potential's, on the structures that it relaxed.\nThe isotherm gives every solute a lone atom's energy, even on neighbouring sites. If only every second one could fill where like sites are marked as close, and no site but those listed, the free energy would be -1.01 eV.", "cells": [{"cell": "clean grain", "dft_version": "0.2.0", "k_mesh": [6, 6, 6], "energy_eV": -716173.368090774, "stress_GPa": [[-0.0239, 0.0, -0.0], [0.0, -0.0239, -0.0], [-0.0, -0.0, -0.0239]], "total_site_moment_bohr_magnetons": 0.0, "start_made_by": "the ideal lattice", "start_angstrom": {"symbols": ["Cu", "Cu", "Cu", "Cu", "Cu", "Cu", "Cu", "Cu", "Cu", "Cu", "Cu", "Cu", "Cu", "Cu", "Cu", "Cu", "Cu", "Cu", "Cu", "Cu", "Cu", "Cu", "Cu", "Cu", "Cu", "Cu", "Cu", "Cu", "Cu", "Cu", "Cu", "Cu", "Cu", "Cu", "Cu", "Cu", "Cu", "Cu", "Cu", "Cu", "Cu", "Cu", "Cu", "Cu", "Cu", "Cu", "Cu", "Cu", "Cu", "Cu", "Cu", "Cu", "Cu", "Cu", "Cu", "Cu", "Cu", "Cu", "Cu", "Cu", "Cu", "Cu", "Cu", "Cu", "Cu", "Cu", "Cu", "Cu", "Cu", "Cu", "Cu", "Cu", "Cu", "Cu", "Cu", "Cu", "Cu", "Cu", "Cu", "Cu", "Cu", "Cu", "Cu", "Cu", "Cu", "Cu", "Cu", "Cu", "Cu", "Cu", "Cu", "Cu", "Cu", "Cu", "Cu", "Cu", "Cu", "Cu", "Cu", "Cu", "Cu", "Cu", "Cu", "Cu", "Cu", "Cu", "Cu", "Cu"], "cell": [[10.7304, 0.0, 0.0], [0.0, 10.7304, 0.0], [0.0, 0.0, 10.7304]], "positions": [[0.0, 0.0, 0.0], [0.0, 1.7884, 1.7884], [1.7884, 0.0, 1.7884], [1.7884, 1.7884, 0.0], [0.0, 0.0, 3.5768], [0.0, 1.7884, 5.3652], [1.7884, 0.0, 5.3652], [1.7884, 1.7884, 3.5768], [0.0, 0.0, 7.1536], [0.0, 1.7884, 8.942], [1.7884, 0.0, 8.942], [1.7884, 1.7884, 7.1536], [0.0, 3.5768, 0.0], [0.0, 5.3652, 1.7884], [1.7884, 3.5768, 1.7884], [1.7884, 5.3652, 0.0], [0.0, 3.5768, 3.5768], [0.0, 5.3652, 5.3652], [1.7884, 3.5768, 5.3652], [1.7884, 5.3652, 3.5768], [0.0, 3.5768, 7.1536], [0.0, 5.3652, 8.942], [1.7884, 3.5768, 8.942], [1.7884, 5.3652, 7.1536], [0.0, 7.1536, 0.0], [0.0, 8.942, 1.7884], [1.7884, 7.1536, 1.7884], [1.7884, 8.942, 0.0], [0.0, 7.1536, 3.5768], [0.0, 8.942, 5.3652], [1.7884, 7.1536, 5.3652], [1.7884, 8.942, 3.5768], [0.0, 7.1536, 7.1536], [0.0, 8.942, 8.942], [1.7884, 7.1536, 8.942], [1.7884, 8.942, 7.1536], [3.5768, 0.0, 0.0], [3.5768, 1.7884, 1.7884], [5.3652, 0.0, 1.7884], [5.3652, 1.7884, 0.0], [3.5768, 0.0, 3.5768], [3.5768, 1.7884, 5.3652], [5.3652, 0.0, 5.3652], [5.3652, 1.7884, 3.5768], [3.5768, 0.0, 7.1536], [3.5768, 1.7884, 8.942], [5.3652, 0.0, 8.942], [5.3652, 1.7884, 7.1536], [3.5768, 3.5768, 0.0], [3.5768, 5.3652, 1.7884], [5.3652, 3.5768, 1.7884], [5.3652, 5.3652, 0.0], [3.5768, 3.5768, 3.5768], [3.5768, 5.3652, 5.3652], [5.3652, 3.5768, 5.3652], [5.3652, 5.3652, 3.5768], [3.5768, 3.5768, 7.1536], [3.5768, 5.3652, 8.942], [5.3652, 3.5768, 8.942], [5.3652, 5.3652, 7.1536], [3.5768, 7.1536, 0.0], [3.5768, 8.942, 1.7884], [5.3652, 7.1536, 1.7884], [5.3652, 8.942, 0.0], [3.5768, 7.1536, 3.5768], [3.5768, 8.942, 5.3652], [5.3652, 7.1536, 5.3652], [5.3652, 8.942, 3.5768], [3.5768, 7.1536, 7.1536], [3.5768, 8.942, 8.942], [5.3652, 7.1536, 8.942], [5.3652, 8.942, 7.1536], [7.1536, 0.0, 0.0], [7.1536, 1.7884, 1.7884], [8.942, 0.0, 1.7884], [8.942, 1.7884, 0.0], [7.1536, 0.0, 3.5768], [7.1536, 1.7884, 5.3652], [8.942, 0.0, 5.3652], [8.942, 1.7884, 3.5768], [7.1536, 0.0, 7.1536], [7.1536, 1.7884, 8.942], [8.942, 0.0, 8.942], [8.942, 1.7884, 7.1536], [7.1536, 3.5768, 0.0], [7.1536, 5.3652, 1.7884], [8.942, 3.5768, 1.7884], [8.942, 5.3652, 0.0], [7.1536, 3.5768, 3.5768], [7.1536, 5.3652, 5.3652], [8.942, 3.5768, 5.3652], [8.942, 5.3652, 3.5768], [7.1536, 3.5768, 7.1536], [7.1536, 5.3652, 8.942], [8.942, 3.5768, 8.942], [8.942, 5.3652, 7.1536], [7.1536, 7.1536, 0.0], [7.1536, 8.942, 1.7884], [8.942, 7.1536, 1.7884], [8.942, 8.942, 0.0], [7.1536, 7.1536, 3.5768], [7.1536, 8.942, 5.3652], [8.942, 7.1536, 5.3652], [8.942, 8.942, 3.5768], [7.1536, 7.1536, 7.1536], [7.1536, 8.942, 8.942], [8.942, 7.1536, 8.942], [8.942, 8.942, 7.1536]]}, "relaxed_by_dft_angstrom": {"symbols": ["Cu", "Cu", "Cu", "Cu", "Cu", "Cu", "Cu", "Cu", "Cu", "Cu", "Cu", "Cu", "Cu", "Cu", "Cu", "Cu", "Cu", "Cu", "Cu", "Cu", "Cu", "Cu", "Cu", "Cu", "Cu", "Cu", "Cu", "Cu", "Cu", "Cu", "Cu", "Cu", "Cu", "Cu", "Cu", "Cu", "Cu", "Cu", "Cu", "Cu", "Cu", "Cu", "Cu", "Cu", "Cu", "Cu", "Cu", "Cu", "Cu", "Cu", "Cu", "Cu", "Cu", "Cu", "Cu", "Cu", "Cu", "Cu", "Cu", "Cu", "Cu", "Cu", "Cu", "Cu", "Cu", "Cu", "Cu", "Cu", "Cu", "Cu", "Cu", "Cu", "Cu", "Cu", "Cu", "Cu", "Cu", "Cu", "Cu", "Cu", "Cu", "Cu", "Cu", "Cu", "Cu", "Cu", "Cu", "Cu", "Cu", "Cu", "Cu", "Cu", "Cu", "Cu", "Cu", "Cu", "Cu", "Cu", "Cu", "Cu", "Cu", "Cu", "Cu", "Cu", "Cu", "Cu", "Cu", "Cu"], "cell": [[10.7304, 0.0, 0.0], [0.0, 10.7304, 0.0], [0.0, 0.0, 10.7304]], "positions": [[-0.0, -0.0, -0.0], [-0.0, 1.7884, 1.7884], [1.7884, -0.0, 1.7884], [1.7884, 1.7884, -0.0], [-0.0, -0.0, 3.5768], [-0.0, 1.7884, 5.3652], [1.7884, -0.0, 5.3652], [1.7884, 1.7884, 3.5768], [-0.0, -0.0, 7.1536], [-0.0, 1.7884, 8.942], [1.7884, -0.0, 8.942], [1.7884, 1.7884, 7.1536], [-0.0, 3.5768, -0.0], [-0.0, 5.3652, 1.7884], [1.7884, 3.5768, 1.7884], [1.7884, 5.3652, -0.0], [-0.0, 3.5768, 3.5768], [-0.0, 5.3652, 5.3652], [1.7884, 3.5768, 5.3652], [1.7884, 5.3652, 3.5768], [-0.0, 3.5768, 7.1536], [-0.0, 5.3652, 8.942], [1.7884, 3.5768, 8.942], [1.7884, 5.3652, 7.1536], [-0.0, 7.1536, -0.0], [-0.0, 8.942, 1.7884], [1.7884, 7.1536, 1.7884], [1.7884, 8.942, -0.0], [-0.0, 7.1536, 3.5768], [-0.0, 8.942, 5.3652], [1.7884, 7.1536, 5.3652], [1.7884, 8.942, 3.5768], [-0.0, 7.1536, 7.1536], [-0.0, 8.942, 8.942], [1.7884, 7.1536, 8.942], [1.7884, 8.942, 7.1536], [3.5768, -0.0, -0.0], [3.5768, 1.7884, 1.7884], [5.3652, -0.0, 1.7884], [5.3652, 1.7884, -0.0], [3.5768, -0.0, 3.5768], [3.5768, 1.7884, 5.3652], [5.3652, -0.0, 5.3652], [5.3652, 1.7884, 3.5768], [3.5768, -0.0, 7.1536], [3.5768, 1.7884, 8.942], [5.3652, -0.0, 8.942], [5.3652, 1.7884, 7.1536], [3.5768, 3.5768, -0.0], [3.5768, 5.3652, 1.7884], [5.3652, 3.5768, 1.7884], [5.3652, 5.3652, -0.0], [3.5768, 3.5768, 3.5768], [3.5768, 5.3652, 5.3652], [5.3652, 3.5768, 5.3652], [5.3652, 5.3652, 3.5768], [3.5768, 3.5768, 7.1536], [3.5768, 5.3652, 8.942], [5.3652, 3.5768, 8.942], [5.3652, 5.3652, 7.1536], [3.5768, 7.1536, -0.0], [3.5768, 8.942, 1.7884], [5.3652, 7.1536, 1.7884], [5.3652, 8.942, -0.0], [3.5768, 7.1536, 3.5768], [3.5768, 8.942, 5.3652], [5.3652, 7.1536, 5.3652], [5.3652, 8.942, 3.5768], [3.5768, 7.1536, 7.1536], [3.5768, 8.942, 8.942], [5.3652, 7.1536, 8.942], [5.3652, 8.942, 7.1536], [7.1536, -0.0, -0.0], [7.1536, 1.7884, 1.7884], [8.942, -0.0, 1.7884], [8.942, 1.7884, -0.0], [7.1536, -0.0, 3.5768], [7.1536, 1.7884, 5.3652], [8.942, -0.0, 5.3652], [8.942, 1.7884, 3.5768], [7.1536, -0.0, 7.1536], [7.1536, 1.7884, 8.942], [8.942, -0.0, 8.942], [8.942, 1.7884, 7.1536], [7.1536, 3.5768, -0.0], [7.1536, 5.3652, 1.7884], [8.942, 3.5768, 1.7884], [8.942, 5.3652, -0.0], [7.1536, 3.5768, 3.5768], [7.1536, 5.3652, 5.3652], [8.942, 3.5768, 5.3652], [8.942, 5.3652, 3.5768], [7.1536, 3.5768, 7.1536], [7.1536, 5.3652, 8.942], [8.942, 3.5768, 8.942], [8.942, 5.3652, 7.1536], [7.1536, 7.1536, -0.0], [7.1536, 8.942, 1.7884], [8.942, 7.1536, 1.7884], [8.942, 8.942, -0.0], [7.1536, 7.1536, 3.5768], [7.1536, 8.942, 5.3652], [8.942, 7.1536, 5.3652], [8.942, 8.942, 3.5768], [7.1536, 7.1536, 7.1536], [7.1536, 8.942, 8.942], [8.942, 7.1536, 8.942], [8.942, 8.942, 7.1536]]}}, {"cell": "grain with one Br", "site": "in place of one Cu, 12 neighbours at 2.63 Å and the next at 3.60", "energy_from_the_grain_eV": 0.0, "k_mesh": [6, 6, 6], "energy_eV": -712332.5506898892, "stress_GPa": [[-1.5798, 0.0, -0.0], [0.0, -1.5798, -0.0], [-0.0, -0.0, -1.5798]], "total_site_moment_bohr_magnetons": 0.0, "start_made_by": "relaxation in the learned potential PET-OMat", "start_angstrom": {"symbols": ["Br", "Cu", "Cu", "Cu", "Cu", "Cu", "Cu", "Cu", "Cu", "Cu", "Cu", "Cu", "Cu", "Cu", "Cu", "Cu", "Cu", "Cu", "Cu", "Cu", "Cu", "Cu", "Cu", "Cu", "Cu", "Cu", "Cu", "Cu", "Cu", "Cu", "Cu", "Cu", "Cu", "Cu", "Cu", "Cu", "Cu", "Cu", "Cu", "Cu", "Cu", "Cu", "Cu", "Cu", "Cu", "Cu", "Cu", "Cu", "Cu", "Cu", "Cu", "Cu", "Cu", "Cu", "Cu", "Cu", "Cu", "Cu", "Cu", "Cu", "Cu", "Cu", "Cu", "Cu", "Cu", "Cu", "Cu", "Cu", "Cu", "Cu", "Cu", "Cu", "Cu", "Cu", "Cu", "Cu", "Cu", "Cu", "Cu", "Cu", "Cu", "Cu", "Cu", "Cu", "Cu", "Cu", "Cu", "Cu", "Cu", "Cu", "Cu", "Cu", "Cu", "Cu", "Cu", "Cu", "Cu", "Cu", "Cu", "Cu", "Cu", "Cu", "Cu", "Cu", "Cu", "Cu", "Cu", "Cu"], "cell": [[10.7304, 0.0, 0.0], [0.0, 10.7304, 0.0], [0.0, 0.0, 10.7304]], "positions": [[0.001141, 0.002503, 0.005775], [0.001141, 1.864956, 1.868228], [1.863595, 0.002503, 1.868228], [1.863595, 1.864956, 0.005775], [0.001141, 0.002503, 3.602435], [0.001141, 1.7984, 5.370975], [1.797039, 0.002503, 5.370975], [1.799882, 1.801244, 3.59815], [0.001141, 0.002503, 7.139515], [0.001141, 1.864956, 8.873722], [1.863595, 0.002503, 8.873722], [1.799882, 1.801244, 7.1438], [0.001141, 3.599163, 0.005775], [0.001141, 5.367703, 1.801672], [1.799882, 3.594878, 1.804516], [1.797039, 5.367703, 0.005775], [0.001141, 3.601799, 3.605071], [0.001141, 5.367703, 5.370975], [1.7974, 3.585535, 5.370975], [1.7974, 5.367703, 3.588807], [0.001141, 3.601799, 7.136879], [0.001141, 5.367703, 8.940278], [1.799882, 3.594878, 8.937434], [1.7974, 5.367703, 7.153143], [0.001141, 7.136243, 0.005775], [0.001141, 8.87045, 1.868228], [1.799882, 7.140528, 1.804516], [1.863595, 8.87045, 0.005775], [0.001141, 7.133607, 3.605071], [0.001141, 8.937006, 5.370975], [1.7974, 7.149871, 5.370975], [1.799882, 8.934162, 3.59815], [0.001141, 7.133607, 7.136879], [0.001141, 8.87045, 8.873722], [1.799882, 7.140528, 8.937434], [1.799882, 8.934162, 7.1438], [3.597801, 0.002503, 0.005775], [3.593516, 1.801244, 1.804516], [5.366341, 0.002503, 1.801672], [5.366341, 1.7984, 0.005775], [3.600437, 0.002503, 3.605071], [3.584174, 1.798762, 5.370975], [5.366341, 0.002503, 5.370975], [5.366341, 1.798762, 3.588807], [3.600437, 0.002503, 7.136879], [3.593516, 1.801244, 8.937434], [5.366341, 0.002503, 8.940278], [5.366341, 1.798762, 7.153143], [3.600437, 3.601799, 0.005775], [3.584174, 5.367703, 1.802033], [5.366341, 3.585535, 1.802033], [5.366341, 5.367703, 0.005775], [3.584011, 3.585373, 3.588645], [3.583122, 5.367703, 5.370975], [5.366341, 3.584484, 5.370975], [5.366341, 5.367703, 3.587756], [3.584011, 3.585373, 7.153305], [3.584174, 5.367703, 8.939917], [5.366341, 3.585535, 8.939917], [5.366341, 5.367703, 7.154194], [3.600437, 7.133607, 0.005775], [3.593516, 8.934162, 1.804516], [5.366341, 7.149871, 1.802033], [5.366341, 8.937006, 0.005775], [3.584011, 7.150033, 3.588645], [3.584174, 8.936645, 5.370975], [5.366341, 7.150922, 5.370975], [5.366341, 8.936645, 3.588807], [3.584011, 7.150033, 7.153305], [3.593516, 8.934162, 8.937434], [5.366341, 7.149871, 8.939917], [5.366341, 8.936645, 7.153143], [7.134882, 0.002503, 0.005775], [7.139167, 1.801244, 1.804516], [8.869088, 0.002503, 1.868228], [8.869088, 1.864956, 0.005775], [7.132246, 0.002503, 3.605071], [7.148509, 1.798762, 5.370975], [8.935644, 0.002503, 5.370975], [8.932801, 1.801244, 3.59815], [7.132246, 0.002503, 7.136879], [7.139167, 1.801244, 8.937434], [8.869088, 0.002503, 8.873722], [8.932801, 1.801244, 7.1438], [7.132246, 3.601799, 0.005775], [7.148509, 5.367703, 1.802033], [8.932801, 3.594878, 1.804516], [8.935644, 5.367703, 0.005775], [7.148672, 3.585373, 3.588645], [7.149561, 5.367703, 5.370975], [8.935283, 3.585535, 5.370975], [8.935283, 5.367703, 3.588807], [7.148672, 3.585373, 7.153305], [7.148509, 5.367703, 8.939917], [8.932801, 3.594878, 8.937434], [8.935283, 5.367703, 7.153143], [7.132246, 7.133607, 0.005775], [7.139167, 8.934162, 1.804516], [8.932801, 7.140528, 1.804516], [8.869088, 8.87045, 0.005775], [7.148672, 7.150033, 3.588645], [7.148509, 8.936645, 5.370975], [8.935283, 7.149871, 5.370975], [8.932801, 8.934162, 3.59815], [7.148672, 7.150033, 7.153305], [7.139167, 8.934162, 8.937434], [8.932801, 7.140528, 8.937434], [8.932801, 8.934162, 7.1438]]}, "relaxed_by_dft_angstrom": {"symbols": ["Br", "Cu", "Cu", "Cu", "Cu", "Cu", "Cu", "Cu", "Cu", "Cu", "Cu", "Cu", "Cu", "Cu", "Cu", "Cu", "Cu", "Cu", "Cu", "Cu", "Cu", "Cu", "Cu", "Cu", "Cu", "Cu", "Cu", "Cu", "Cu", "Cu", "Cu", "Cu", "Cu", "Cu", "Cu", "Cu", "Cu", "Cu", "Cu", "Cu", "Cu", "Cu", "Cu", "Cu", "Cu", "Cu", "Cu", "Cu", "Cu", "Cu", "Cu", "Cu", "Cu", "Cu", "Cu", "Cu", "Cu", "Cu", "Cu", "Cu", "Cu", "Cu", "Cu", "Cu", "Cu", "Cu", "Cu", "Cu", "Cu", "Cu", "Cu", "Cu", "Cu", "Cu", "Cu", "Cu", "Cu", "Cu", "Cu", "Cu", "Cu", "Cu", "Cu", "Cu", "Cu", "Cu", "Cu", "Cu", "Cu", "Cu", "Cu", "Cu", "Cu", "Cu", "Cu", "Cu", "Cu", "Cu", "Cu", "Cu", "Cu", "Cu", "Cu", "Cu", "Cu", "Cu", "Cu", "Cu"], "cell": [[10.7304, 0.0, 0.0], [0.0, 10.7304, 0.0], [0.0, 0.0, 10.7304]], "positions": [[0.001141, 0.002503, 0.005775], [0.001141, 1.864956, 1.868228], [1.863595, 0.002503, 1.868228], [1.863595, 1.864956, 0.005775], [0.001141, 0.002503, 3.602435], [0.001141, 1.7984, 5.370975], [1.797038, 0.002503, 5.370975], [1.799882, 1.801244, 3.59815], [0.001141, 0.002503, 7.139515], [0.001141, 1.864956, 8.873722], [1.863595, 0.002503, 8.873722], [1.799882, 1.801244, 7.1438], [0.001141, 3.599163, 0.005775], [0.001141, 5.367703, 1.801672], [1.799882, 3.594878, 1.804516], [1.797038, 5.367703, 0.005775], [0.001141, 3.601799, 3.605071], [0.001141, 5.367703, 5.370975], [1.7974, 3.585535, 5.370975], [1.7974, 5.367703, 3.588807], [0.001141, 3.601799, 7.136879], [0.001141, 5.367703, 8.940278], [1.799882, 3.594878, 8.937434], [1.7974, 5.367703, 7.153143], [0.001141, 7.136243, 0.005775], [0.001141, 8.87045, 1.868228], [1.799882, 7.140528, 1.804516], [1.863595, 8.87045, 0.005775], [0.001141, 7.133607, 3.605071], [0.001141, 8.937006, 5.370975], [1.7974, 7.149871, 5.370975], [1.799882, 8.934162, 3.59815], [0.001141, 7.133607, 7.136879], [0.001141, 8.87045, 8.873722], [1.799882, 7.140528, 8.937434], [1.799882, 8.934162, 7.1438], [3.597801, 0.002503, 0.005775], [3.593516, 1.801244, 1.804516], [5.366341, 0.002503, 1.801672], [5.366341, 1.7984, 0.005775], [3.600437, 0.002503, 3.605071], [3.584174, 1.798761, 5.370975], [5.366341, 0.002503, 5.370975], [5.366341, 1.798761, 3.588807], [3.600437, 0.002503, 7.136879], [3.593516, 1.801244, 8.937434], [5.366341, 0.002503, 8.940278], [5.366341, 1.798761, 7.153143], [3.600437, 3.601799, 0.005775], [3.584174, 5.367703, 1.802033], [5.366341, 3.585535, 1.802033], [5.366341, 5.367703, 0.005775], [3.584011, 3.585373, 3.588645], [3.583122, 5.367703, 5.370975], [5.366341, 3.584484, 5.370975], [5.366341, 5.367703, 3.587756], [3.584011, 3.585373, 7.153305], [3.584174, 5.367703, 8.939917], [5.366341, 3.585535, 8.939917], [5.366341, 5.367703, 7.154194], [3.600437, 7.133607, 0.005775], [3.593516, 8.934162, 1.804516], [5.366341, 7.149871, 1.802033], [5.366341, 8.937006, 0.005775], [3.584011, 7.150033, 3.588645], [3.584174, 8.936645, 5.370975], [5.366341, 7.150922, 5.370975], [5.366341, 8.936645, 3.588807], [3.584011, 7.150033, 7.153305], [3.593516, 8.934162, 8.937434], [5.366341, 7.149871, 8.939917], [5.366341, 8.936645, 7.153143], [7.134882, 0.002503, 0.005775], [7.139166, 1.801244, 1.804516], [8.869088, 0.002503, 1.868228], [8.869088, 1.864956, 0.005775], [7.132246, 0.002503, 3.605071], [7.148509, 1.798761, 5.370975], [8.935644, 0.002503, 5.370975], [8.9328, 1.801244, 3.59815], [7.132246, 0.002503, 7.136879], [7.139166, 1.801244, 8.937434], [8.869088, 0.002503, 8.873722], [8.9328, 1.801244, 7.1438], [7.132246, 3.601799, 0.005775], [7.148509, 5.367703, 1.802033], [8.9328, 3.594878, 1.804516], [8.935644, 5.367703, 0.005775], [7.148672, 3.585373, 3.588645], [7.14956, 5.367703, 5.370975], [8.935283, 3.585535, 5.370975], [8.935283, 5.367703, 3.588807], [7.148672, 3.585373, 7.153305], [7.148509, 5.367703, 8.939917], [8.9328, 3.594878, 8.937434], [8.935283, 5.367703, 7.153143], [7.132246, 7.133607, 0.005775], [7.139166, 8.934162, 1.804516], [8.9328, 7.140528, 1.804516], [8.869088, 8.87045, 0.005775], [7.148672, 7.150033, 3.588645], [7.148509, 8.936645, 5.370975], [8.935283, 7.149871, 5.370975], [8.9328, 8.934162, 3.59815], [7.148672, 7.150033, 7.153305], [7.139166, 8.934162, 8.937434], [8.9328, 7.140528, 8.937434], [8.9328, 8.934162, 7.1438]]}}, {"cell": "clean Σ5(210) tilt boundary", "dft_version": "0.2.0", "k_mesh": [5, 4, 2], "energy_eV": -583541.2245810655, "stress_GPa": [[1.6863, 0.0022, -0.0422], [0.0022, 2.2322, -0.0148], [-0.0422, -0.0148, 0.4077]], "total_site_moment_bohr_magnetons": 0.0, "start_made_by": "relaxation in the learned potential PET-OMat", "start_angstrom": {"symbols": ["Cu", "Cu", "Cu", "Cu", "Cu", "Cu", "Cu", "Cu", "Cu", "Cu", "Cu", "Cu", "Cu", "Cu", "Cu", "Cu", "Cu", "Cu", "Cu", "Cu", "Cu", "Cu", "Cu", "Cu", "Cu", "Cu", "Cu", "Cu", "Cu", "Cu", "Cu", "Cu", "Cu", "Cu", "Cu", "Cu", "Cu", "Cu", "Cu", "Cu", "Cu", "Cu", "Cu", "Cu", "Cu", "Cu", "Cu", "Cu", "Cu", "Cu", "Cu", "Cu", "Cu", "Cu", "Cu", "Cu", "Cu", "Cu", "Cu", "Cu", "Cu", "Cu", "Cu", "Cu", "Cu", "Cu", "Cu", "Cu", "Cu", "Cu", "Cu", "Cu", "Cu", "Cu", "Cu", "Cu", "Cu", "Cu", "Cu", "Cu", "Cu", "Cu", "Cu", "Cu", "Cu", "Cu", "Cu", "Cu"], "cell": [[7.1536, 0.0, 0.0], [0.0, 7.997968, -0.0], [1.758593, 0.866447, 18.300013]], "positions": [[3.562939, 0.94351, 14.136372], [5.345896, 2.512504, 15.267033], [3.558247, 4.099285, 15.811182], [3.557075, 1.659672, 16.693875], [5.344671, 3.305756, 17.542357], [7.162472, 0.019972, 0.011272], [1.796867, 1.599619, 0.7802], [3.584463, 3.245703, 1.628682], [3.583291, 0.806091, 2.511375], [1.795642, 2.392871, 3.055524], [1.790199, 7.960849, 4.186185], [5.35631, 2.478692, 12.999108], [3.5673, 4.066663, 12.468196], [3.568505, 1.630725, 11.571535], [5.35801, 3.269943, 10.727348], [1.781552, 0.850951, 9.980081], [3.570769, 2.452688, 9.161279], [5.359986, 4.054424, 8.342476], [1.783528, 1.635432, 7.595209], [3.573033, 3.27465, 6.751022], [3.574239, 0.838712, 5.854361], [1.785228, 2.426683, 5.32345], [5.351339, 4.942494, 14.136372], [7.134296, 6.511488, 15.267033], [5.346647, 8.098268, 15.811182], [5.345475, 5.658656, 16.693875], [7.133071, 7.30474, 17.542357], [1.797272, 4.018956, 0.011272], [3.585267, 5.598603, 0.7802], [5.372863, 7.244687, 1.628682], [5.371691, 4.805074, 2.511375], [3.584042, 6.391855, 3.055524], [3.578599, 3.961865, 4.186185], [7.14471, 6.477676, 12.999108], [5.3557, 8.065647, 12.468196], [5.356905, 5.629709, 11.571535], [7.14641, 7.268927, 10.727348], [3.569952, 4.849935, 9.980081], [5.359169, 6.451671, 9.161279], [7.148386, 8.053408, 8.342476], [3.571928, 5.634416, 7.595209], [5.361433, 7.273634, 6.751022], [5.362639, 4.837696, 5.854361], [3.573628, 6.425667, 5.32345], [7.139739, 0.94351, 14.136372], [1.769096, 2.512504, 15.267033], [7.135047, 4.099285, 15.811182], [7.133875, 1.659672, 16.693875], [1.767871, 3.305756, 17.542357], [3.585672, 0.019972, 0.011272], [5.373667, 1.599619, 0.7802], [7.161263, 3.245703, 1.628682], [7.160091, 0.806091, 2.511375], [5.372442, 2.392871, 3.055524], [5.366999, 7.960849, 4.186185], [1.77951, 2.478692, 12.999108], [7.1441, 4.066663, 12.468196], [7.145305, 1.630725, 11.571535], [1.78121, 3.269943, 10.727348], [5.358352, 0.850951, 9.980081], [7.147569, 2.452688, 9.161279], [1.783186, 4.054424, 8.342476], [5.360328, 1.635432, 7.595209], [7.149833, 3.27465, 6.751022], [7.151039, 0.838712, 5.854361], [5.362028, 2.426683, 5.32345], [1.774539, 4.942494, 14.136372], [3.557496, 6.511488, 15.267033], [1.769847, 8.098268, 15.811182], [1.768675, 5.658656, 16.693875], [3.556271, 7.30474, 17.542357], [5.374072, 4.018956, 0.011272], [7.162067, 5.598603, 0.7802], [1.796063, 7.244687, 1.628682], [1.794891, 4.805074, 2.511375], [7.160842, 6.391855, 3.055524], [7.155399, 3.961865, 4.186185], [3.56791, 6.477676, 12.999108], [1.7789, 8.065647, 12.468196], [1.780105, 5.629709, 11.571535], [3.56961, 7.268927, 10.727348], [7.146752, 4.849935, 9.980081], [1.782369, 6.451671, 9.161279], [3.571586, 8.053408, 8.342476], [7.148728, 5.634416, 7.595209], [1.784633, 7.273634, 6.751022], [1.785839, 4.837696, 5.854361], [7.150428, 6.425667, 5.32345]]}, "relaxed_by_dft_angstrom": {"symbols": ["Cu", "Cu", "Cu", "Cu", "Cu", "Cu", "Cu", "Cu", "Cu", "Cu", "Cu", "Cu", "Cu", "Cu", "Cu", "Cu", "Cu", "Cu", "Cu", "Cu", "Cu", "Cu", "Cu", "Cu", "Cu", "Cu", "Cu", "Cu", "Cu", "Cu", "Cu", "Cu", "Cu", "Cu", "Cu", "Cu", "Cu", "Cu", "Cu", "Cu", "Cu", "Cu", "Cu", "Cu", "Cu", "Cu", "Cu", "Cu", "Cu", "Cu", "Cu", "Cu", "Cu", "Cu", "Cu", "Cu", "Cu", "Cu", "Cu", "Cu", "Cu", "Cu", "Cu", "Cu", "Cu", "Cu", "Cu", "Cu", "Cu", "Cu", "Cu", "Cu", "Cu", "Cu", "Cu", "Cu", "Cu", "Cu", "Cu", "Cu", "Cu", "Cu", "Cu", "Cu", "Cu", "Cu", "Cu", "Cu"], "cell": [[7.1536, 0.0, 0.0], [0.0, 7.997968, 0.0], [1.758593, 0.866447, 18.300013]], "positions": [[3.562939, 0.94351, 14.136372], [5.345896, 2.512504, 15.267033], [3.558247, 4.099284, 15.811182], [3.557075, 1.659672, 16.693875], [5.344671, 3.305756, 17.542357], [7.162473, 0.019972, 0.011272], [1.796867, 1.599619, 0.7802], [3.584463, 3.245703, 1.628682], [3.583291, 0.806091, 2.511375], [1.795642, 2.392871, 3.055524], [1.790199, 7.960849, 4.186185], [5.35631, 2.478692, 12.999108], [3.5673, 4.066663, 12.468196], [3.568505, 1.630725, 11.571535], [5.35801, 3.269943, 10.727348], [1.781552, 0.850951, 9.980081], [3.570769, 2.452687, 9.161279], [5.359986, 4.054424, 8.342476], [1.783528, 1.635432, 7.595209], [3.573033, 3.27465, 6.751022], [3.574239, 0.838712, 5.854361], [1.785228, 2.426683, 5.32345], [5.351339, 4.942494, 14.136372], [7.134296, 6.511488, 15.267033], [5.346647, 8.098268, 15.811182], [5.345475, 5.658656, 16.693875], [7.133071, 7.30474, 17.542357], [1.797273, 4.018956, 0.011272], [3.585267, 5.598603, 0.7802], [5.372863, 7.244687, 1.628682], [5.371691, 4.805075, 2.511375], [3.584042, 6.391855, 3.055524], [3.578599, 3.961865, 4.186185], [7.14471, 6.477676, 12.999108], [5.3557, 8.065647, 12.468196], [5.356905, 5.629709, 11.571535], [7.14641, 7.268927, 10.727348], [3.569952, 4.849935, 9.980081], [5.359169, 6.451672, 9.161279], [7.148386, 8.053408, 8.342476], [3.571928, 5.634416, 7.595209], [5.361433, 7.273634, 6.751022], [5.362639, 4.837696, 5.854361], [3.573628, 6.425667, 5.32345], [7.139739, 0.94351, 14.136372], [1.769096, 2.512504, 15.267033], [7.135047, 4.099284, 15.811182], [7.133875, 1.659672, 16.693875], [1.767871, 3.305756, 17.542357], [3.585673, 0.019972, 0.011272], [5.373667, 1.599619, 0.7802], [7.161263, 3.245703, 1.628682], [7.160091, 0.806091, 2.511375], [5.372442, 2.392871, 3.055524], [5.366999, 7.960849, 4.186185], [1.77951, 2.478692, 12.999108], [7.1441, 4.066663, 12.468196], [7.145305, 1.630725, 11.571535], [1.78121, 3.269943, 10.727348], [5.358352, 0.850951, 9.980081], [7.147569, 2.452687, 9.161279], [1.783186, 4.054424, 8.342476], [5.360328, 1.635432, 7.595209], [7.149833, 3.27465, 6.751022], [7.151039, 0.838712, 5.854361], [5.362028, 2.426683, 5.32345], [1.774539, 4.942494, 14.136372], [3.557496, 6.511488, 15.267033], [1.769847, 8.098268, 15.811182], [1.768675, 5.658656, 16.693875], [3.556271, 7.30474, 17.542357], [5.374073, 4.018956, 0.011272], [7.162067, 5.598603, 0.7802], [1.796063, 7.244687, 1.628682], [1.794891, 4.805075, 2.511375], [7.160842, 6.391855, 3.055524], [7.155399, 3.961865, 4.186185], [3.56791, 6.477676, 12.999108], [1.7789, 8.065647, 12.468196], [1.780105, 5.629709, 11.571535], [3.56961, 7.268927, 10.727348], [7.146752, 4.849935, 9.980081], [1.782369, 6.451672, 9.161279], [3.571586, 8.053408, 8.342476], [7.148728, 5.634416, 7.595209], [1.784633, 7.273634, 6.751022], [1.785839, 4.837696, 5.854361], [7.150428, 6.425667, 5.32345]]}}, {"cell": "Σ5(210) tilt boundary with one Br", "site": "in place of one Cu, 0.3 Å from site 1, with like sites only 2.27 Å apart, 10 neighbours at 2.31–3.01 Å and the next at 3.41", "energy_from_the_grain_eV": -1.353, "k_mesh": [5, 4, 2], "energy_eV": -579701.7394039215, "stress_GPa": [[0.0858, -0.0139, -0.0585], [-0.0139, 0.3364, -0.1332], [-0.0585, -0.1332, -1.6934]], "total_site_moment_bohr_magnetons": 0.0, "start_made_by": "relaxation in the learned potential PET-OMat", "start_angstrom": {"symbols": ["Cu", "Cu", "Cu", "Cu", "Cu", "Cu", "Cu", "Cu", "Cu", "Cu", "Cu", "Cu", "Cu", "Cu", "Cu", "Cu", "Cu", "Cu", "Cu", "Cu", "Cu", "Cu", "Cu", "Br", "Cu", "Cu", "Cu", "Cu", "Cu", "Cu", "Cu", "Cu", "Cu", "Cu", "Cu", "Cu", "Cu", "Cu", "Cu", "Cu", "Cu", "Cu", "Cu", "Cu", "Cu", "Cu", "Cu", "Cu", "Cu", "Cu", "Cu", "Cu", "Cu", "Cu", "Cu", "Cu", "Cu", "Cu", "Cu", "Cu", "Cu", "Cu", "Cu", "Cu", "Cu", "Cu", "Cu", "Cu", "Cu", "Cu", "Cu", "Cu", "Cu", "Cu", "Cu", "Cu", "Cu", "Cu", "Cu", "Cu", "Cu", "Cu", "Cu", "Cu", "Cu", "Cu", "Cu", "Cu"], "cell": [[7.1536, 0.0, 0.0], [0.0, 7.997968, 0.0], [1.758593, 0.866447, 18.300013]], "positions": [[3.56427, 0.888289, 14.119628], [5.28893, 2.576304, 15.275057], [3.558402, 4.168759, 15.91575], [3.556874, 1.750648, 16.783798], [5.355143, 3.362123, 17.575016], [7.163606, 0.087676, 0.078059], [1.796105, 1.664504, 0.831012], [3.586562, 3.301801, 1.662517], [3.578813, 0.86875, 2.571556], [1.795068, 2.459261, 3.080139], [1.790627, 7.974948, 4.21201], [5.283406, 2.421091, 12.980163], [3.568072, 4.009726, 12.308061], [3.56852, 1.551622, 11.51729], [5.367193, 3.202553, 10.693475], [1.776162, 0.792477, 9.953789], [3.570776, 2.400168, 9.139416], [5.365082, 4.010324, 8.326105], [1.782456, 1.596551, 7.588122], [3.574065, 3.243946, 6.750454], [3.574751, 0.813868, 5.861386], [1.787263, 2.402146, 5.334516], [5.176872, 4.779824, 14.052416], [7.132953, 6.723491, 15.157921], [5.252468, 8.22678, 15.926216], [5.328293, 5.695215, 16.759435], [7.132922, 7.393683, 17.662308], [1.796451, 4.071297, 0.071876], [3.582884, 5.652671, 0.820252], [5.373802, 7.312431, 1.695081], [5.371268, 4.86653, 2.566022], [3.575756, 6.449456, 3.075242], [3.57781, 3.97615, 4.205885], [7.146339, 6.328742, 12.890529], [5.37179, 8.017721, 12.427172], [5.342847, 5.567796, 11.52321], [7.146595, 7.215397, 10.694402], [3.57029, 4.796668, 9.920087], [5.361132, 6.403299, 9.133334], [7.148388, 8.00921, 8.324954], [3.572096, 5.596371, 7.576982], [5.360303, 7.243546, 6.74522], [5.363555, 4.812368, 5.855447], [3.573772, 6.402313, 5.329147], [7.141515, 1.286751, 14.127643], [1.827365, 2.579547, 15.275322], [7.134037, 4.093879, 15.794244], [7.133705, 1.754085, 16.733514], [1.756799, 3.362681, 17.575002], [3.583786, 0.08727, 0.079956], [5.373613, 1.652344, 0.823408], [7.1579, 3.30141, 1.662596], [7.163409, 0.86851, 2.572666], [5.37157, 2.454635, 3.074205], [5.366818, 7.970731, 4.211193], [1.851952, 2.421052, 12.98054], [7.144311, 3.942881, 12.471216], [7.145695, 1.574456, 11.562358], [1.772128, 3.202592, 10.693079], [5.364194, 0.792953, 9.953632], [7.147686, 2.398927, 9.146111], [1.778193, 4.010325, 8.32507], [5.361652, 1.597236, 7.5874], [7.148766, 3.241657, 6.74606], [7.150755, 0.814292, 5.857917], [5.360085, 2.400685, 5.330136], [1.951314, 4.781343, 14.049019], [3.55612, 6.540064, 15.267491], [1.861627, 8.228438, 15.922074], [1.783986, 5.695221, 16.758682], [3.555344, 7.349118, 17.583484], [5.373684, 4.068323, 0.054296], [7.163234, 5.653138, 0.822028], [1.794093, 7.306863, 1.666524], [1.79433, 4.862767, 2.552251], [7.16775, 6.448058, 3.081108], [7.156557, 3.974001, 4.2048], [3.568328, 6.442422, 12.97778], [1.764431, 8.017758, 12.428387], [1.795075, 5.567758, 11.522393], [3.570064, 7.204952, 10.695991], [7.146822, 4.792102, 9.968894], [1.780763, 6.403102, 9.133292], [3.571944, 8.009938, 8.329859], [7.148726, 5.594266, 7.591567], [1.785793, 7.243779, 6.745599], [1.785172, 4.812609, 5.855504], [7.150403, 6.400251, 5.336943]]}, "relaxed_by_dft_angstrom": {"symbols": ["Cu", "Cu", "Cu", "Cu", "Cu", "Cu", "Cu", "Cu", "Cu", "Cu", "Cu", "Cu", "Cu", "Cu", "Cu", "Cu", "Cu", "Cu", "Cu", "Cu", "Cu", "Cu", "Cu", "Br", "Cu", "Cu", "Cu", "Cu", "Cu", "Cu", "Cu", "Cu", "Cu", "Cu", "Cu", "Cu", "Cu", "Cu", "Cu", "Cu", "Cu", "Cu", "Cu", "Cu", "Cu", "Cu", "Cu", "Cu", "Cu", "Cu", "Cu", "Cu", "Cu", "Cu", "Cu", "Cu", "Cu", "Cu", "Cu", "Cu", "Cu", "Cu", "Cu", "Cu", "Cu", "Cu", "Cu", "Cu", "Cu", "Cu", "Cu", "Cu", "Cu", "Cu", "Cu", "Cu", "Cu", "Cu", "Cu", "Cu", "Cu", "Cu", "Cu", "Cu", "Cu", "Cu", "Cu", "Cu"], "cell": [[7.1536, 0.0, 0.0], [0.0, 7.997968, 0.0], [1.758593, 0.866447, 18.300013]], "positions": [[3.564246, 0.883412, 14.122132], [5.297478, 2.572374, 15.275358], [3.559149, 4.16779, 15.921266], [3.556683, 1.752511, 16.781253], [5.355106, 3.361828, 17.578225], [7.162469, 0.087013, 0.083261], [1.796089, 1.666397, 0.832728], [3.585101, 3.30163, 1.669971], [3.577671, 0.871817, 2.564288], [1.794144, 2.458279, 3.086997], [1.790079, 7.981286, 4.214389], [5.283553, 2.416221, 12.979672], [3.56766, 4.005059, 12.297621], [3.568409, 1.55142, 11.517301], [5.364438, 3.201389, 10.687999], [1.776534, 0.792071, 9.949661], [3.570714, 2.399274, 9.135337], [5.365882, 4.011994, 8.322253], [1.782224, 1.60022, 7.586763], [3.574941, 3.248225, 6.74908], [3.574194, 0.817742, 5.869662], [1.78776, 2.40954, 5.336443], [5.161938, 4.761894, 14.045538], [7.13093, 6.731757, 15.146353], [5.251318, 8.22286, 15.943205], [5.330991, 5.695989, 16.762737], [7.134036, 7.388419, 17.675025], [1.796551, 4.071448, 0.07533], [3.583446, 5.653674, 0.82597], [5.372934, 7.31304, 1.706907], [5.372091, 4.867632, 2.563359], [3.571371, 6.448277, 3.081014], [3.576587, 3.983232, 4.210092], [7.145056, 6.314772, 12.878498], [5.371749, 8.014518, 12.406533], [5.339105, 5.565659, 11.518143], [7.145868, 7.214315, 10.687597], [3.5703, 4.796453, 9.913801], [5.360521, 6.405157, 9.129361], [7.148165, 8.009882, 8.318343], [3.572544, 5.600518, 7.57606], [5.360502, 7.246961, 6.741689], [5.363815, 4.817303, 5.863131], [3.575966, 6.408039, 5.329245], [7.142104, 1.291112, 14.116992], [1.819687, 2.576748, 15.274267], [7.133724, 4.087859, 15.833749], [7.134773, 1.749807, 16.740428], [1.757405, 3.361515, 17.577232], [3.585112, 0.087656, 0.084823], [5.372641, 1.654621, 0.829856], [7.159042, 3.3016, 1.667558], [7.16428, 0.871532, 2.560735], [5.372493, 2.457726, 3.080668], [5.367291, 7.979614, 4.210158], [1.851788, 2.415611, 12.979763], [7.144908, 3.936781, 12.449516], [7.145953, 1.576097, 11.555776], [1.77486, 3.200425, 10.688559], [5.363802, 0.792839, 9.951156], [7.148237, 2.399585, 9.143514], [1.777597, 4.011581, 8.321227], [5.362032, 1.601142, 7.587148], [7.148015, 3.244498, 6.744499], [7.151042, 0.817083, 5.864855], [5.359804, 2.404054, 5.330992], [1.967944, 4.764512, 14.044277], [3.55708, 6.53281, 15.267294], [1.863617, 8.224801, 15.936821], [1.782067, 5.69611, 16.761698], [3.554508, 7.344358, 17.584512], [5.374127, 4.067968, 0.067532], [7.162638, 5.654665, 0.827858], [1.794173, 7.306097, 1.670277], [1.792654, 4.861497, 2.544869], [7.171443, 6.448989, 3.087108], [7.156312, 3.97913, 4.208141], [3.568163, 6.442531, 12.976077], [1.764692, 8.014328, 12.406616], [1.798261, 5.565596, 11.518441], [3.570502, 7.203183, 10.693135], [7.147128, 4.791459, 9.965263], [1.781421, 6.405789, 9.13056], [3.571826, 8.011026, 8.325055], [7.148483, 5.598414, 7.592054], [1.785393, 7.246721, 6.741932], [1.784736, 4.82081, 5.861634], [7.14816, 6.404096, 5.337476]]}}, {"cell": "Σ5(210) tilt boundary with one Br", "site": "in place of one Cu, 0.2 Å from site 3, 12 neighbours at 2.61–2.87 Å and the next at 3.57", "energy_from_the_grain_eV": -1.196, "k_mesh": [5, 4, 2], "energy_eV": -579701.5706142578, "stress_GPa": [[0.0382, -0.0087, -0.0488], [-0.0087, 0.4833, 0.0444], [-0.0488, 0.0444, -1.8422]], "total_site_moment_bohr_magnetons": 0.0, "start_made_by": "relaxation in the learned potential PET-OMat", "start_angstrom": {"symbols": ["Cu", "Cu", "Cu", "Cu", "Cu", "Cu", "Cu", "Cu", "Cu", "Cu", "Cu", "Cu", "Cu", "Cu", "Cu", "Cu", "Cu", "Cu", "Cu", "Cu", "Cu", "Cu", "Cu", "Cu", "Cu", "Cu", "Cu", "Cu", "Cu", "Cu", "Cu", "Cu", "Cu", "Cu", "Cu", "Cu", "Cu", "Cu", "Cu", "Cu", "Cu", "Cu", "Cu", "Cu", "Cu", "Cu", "Cu", "Cu", "Cu", "Cu", "Cu", "Cu", "Cu", "Cu", "Cu", "Cu", "Cu", "Cu", "Cu", "Cu", "Cu", "Cu", "Cu", "Cu", "Cu", "Cu", "Cu", "Cu", "Cu", "Cu", "Cu", "Cu", "Cu", "Cu", "Cu", "Cu", "Br", "Cu", "Cu", "Cu", "Cu", "Cu", "Cu", "Cu", "Cu", "Cu", "Cu", "Cu"], "cell": [[7.1536, 0.0, 0.0], [0.0, 7.997968, 0.0], [1.758593, 0.866447, 18.300013]], "positions": [[3.561494, 0.933008, 14.141139], [5.347842, 2.495002, 15.260192], [3.559405, 4.086675, 15.771158], [3.557156, 1.655688, 16.676099], [5.346049, 3.304594, 17.504927], [7.164569, 0.028623, -0.009789], [1.802161, 1.606667, 0.748832], [3.585676, 3.244962, 1.564362], [3.584455, 0.778918, 2.470158], [1.872782, 2.370035, 3.035222], [1.794875, 7.994284, 4.1913], [5.353289, 2.464507, 13.008997], [3.567192, 4.053483, 12.492103], [3.568339, 1.614827, 11.599616], [5.356253, 3.264777, 10.764208], [1.78054, 0.847077, 10.017217], [3.569584, 2.447892, 9.214398], [5.357647, 4.053953, 8.411543], [1.785481, 1.640585, 7.64257], [3.57138, 3.269831, 6.823665], [3.572407, 0.811294, 5.902733], [1.849996, 2.400335, 5.35847], [5.350801, 4.940169, 14.133069], [7.136398, 6.504334, 15.260799], [5.348276, 8.088468, 15.790986], [5.346757, 5.653778, 16.663817], [7.138712, 7.314395, 17.518615], [1.798927, 4.018096, -0.052979], [3.587008, 5.625366, 0.72633], [5.36746, 7.262567, 1.599003], [5.318974, 4.826083, 2.343203], [3.587138, 6.393285, 3.053292], [3.577914, 4.012115, 4.192273], [7.143461, 6.4656, 13.003725], [5.354777, 8.050915, 12.495499], [5.35694, 5.62131, 11.588783], [7.144713, 7.26451, 10.748638], [3.568735, 4.849114, 10.01946], [5.360658, 6.458988, 9.195724], [7.147379, 8.060252, 8.376149], [3.570213, 5.661637, 7.655477], [5.351821, 7.288056, 6.78797], [5.308188, 4.856018, 6.026662], [3.571051, 6.422686, 5.331854], [7.14271, 0.934308, 14.141587], [1.770256, 2.495489, 15.254624], [7.136464, 4.087053, 15.769711], [7.136644, 1.656358, 16.676968], [1.76956, 3.299224, 17.49376], [3.587107, 0.031307, -0.022019], [5.371593, 1.607254, 0.749072], [7.163379, 3.204414, 1.524153], [7.161849, 0.843521, 2.48549], [5.297911, 2.368883, 3.035447], [5.362198, 7.994023, 4.192055], [1.781111, 2.46364, 13.005289], [7.143004, 4.052561, 12.499544], [7.143561, 1.614188, 11.605079], [1.780113, 3.264788, 10.762386], [5.357226, 0.8468, 10.017217], [7.145794, 2.440553, 9.228902], [1.78203, 4.054913, 8.410742], [5.35519, 1.639689, 7.642065], [7.147472, 3.230561, 6.871786], [7.149553, 0.86799, 5.897283], [5.293959, 2.39931, 5.358588], [1.776723, 4.939669, 14.127947], [3.557741, 6.50516, 15.260211], [1.77057, 8.087719, 15.798553], [1.77029, 5.654077, 16.664673], [3.554338, 7.314649, 17.518342], [5.37592, 4.017487, -0.054297], [7.163984, 5.609481, 0.74923], [1.805251, 7.261736, 1.599828], [1.851942, 4.826387, 2.347139], [7.162315, 6.493032, 3.024762], [7.149946, 4.105432, 4.178347], [3.567486, 6.463396, 13.003001], [1.778489, 8.049644, 12.49078], [1.778356, 5.62093, 11.588654], [3.568997, 7.265595, 10.750742], [7.145603, 4.847632, 10.018977], [1.777996, 6.459207, 9.196143], [3.57024, 8.065257, 8.384085], [7.147072, 5.644619, 7.633456], [1.79089, 7.288322, 6.788234], [1.834951, 4.855569, 6.02546], [7.149545, 6.517083, 5.360262]]}, "relaxed_by_dft_angstrom": {"symbols": ["Cu", "Cu", "Cu", "Cu", "Cu", "Cu", "Cu", "Cu", "Cu", "Cu", "Cu", "Cu", "Cu", "Cu", "Cu", "Cu", "Cu", "Cu", "Cu", "Cu", "Cu", "Cu", "Cu", "Cu", "Cu", "Cu", "Cu", "Cu", "Cu", "Cu", "Cu", "Cu", "Cu", "Cu", "Cu", "Cu", "Cu", "Cu", "Cu", "Cu", "Cu", "Cu", "Cu", "Cu", "Cu", "Cu", "Cu", "Cu", "Cu", "Cu", "Cu", "Cu", "Cu", "Cu", "Cu", "Cu", "Cu", "Cu", "Cu", "Cu", "Cu", "Cu", "Cu", "Cu", "Cu", "Cu", "Cu", "Cu", "Cu", "Cu", "Cu", "Cu", "Cu", "Cu", "Cu", "Cu", "Br", "Cu", "Cu", "Cu", "Cu", "Cu", "Cu", "Cu", "Cu", "Cu", "Cu", "Cu"], "cell": [[7.1536, 0.0, 0.0], [0.0, 7.997968, 0.0], [1.758593, 0.866447, 18.300013]], "positions": [[3.56056, 0.925932, 14.138236], [5.349279, 2.49318, 15.259215], [3.558815, 4.082922, 15.773212], [3.557839, 1.653512, 16.666858], [5.34588, 3.304188, 17.503091], [7.163691, 0.029005, -0.014847], [1.800869, 1.608026, 0.743058], [3.585058, 3.244735, 1.565548], [3.58521, 0.781451, 2.455375], [1.872113, 2.367595, 3.032669], [1.795436, 8.010946, 4.191812], [5.354363, 2.456613, 13.012969], [3.567569, 4.04786, 12.491858], [3.569013, 1.613747, 11.601067], [5.355437, 3.260741, 10.770018], [1.782049, 0.845003, 10.021401], [3.570486, 2.450117, 9.215483], [5.359467, 4.053886, 8.419982], [1.787083, 1.642651, 7.646909], [3.571524, 3.270644, 6.81888], [3.572304, 0.809977, 5.915998], [1.848069, 2.3957, 5.360059], [5.354312, 4.933029, 14.130292], [7.136968, 6.499351, 15.257336], [5.349224, 8.084794, 15.794569], [5.347233, 5.654283, 16.657867], [7.137969, 7.311219, 17.516675], [1.797454, 4.01746, -0.064272], [3.585968, 5.626078, 0.720961], [5.366429, 7.264039, 1.597284], [5.314122, 4.827388, 2.324332], [3.584599, 6.397373, 3.052923], [3.575918, 4.008808, 4.193666], [7.145112, 6.461503, 13.00442], [5.356122, 8.045645, 12.483376], [5.356334, 5.617969, 11.595654], [7.144964, 7.261223, 10.747908], [3.569249, 4.847659, 10.027134], [5.360103, 6.457628, 9.20112], [7.147202, 8.059944, 8.376744], [3.570027, 5.662108, 7.661947], [5.350623, 7.28747, 6.790325], [5.307589, 4.854045, 6.047529], [3.571718, 6.419967, 5.332445], [7.143232, 0.929434, 14.141976], [1.767999, 2.492053, 15.249944], [7.136848, 4.083818, 15.782672], [7.13567, 1.652275, 16.671735], [1.769828, 3.294061, 17.48643], [3.586858, 0.033761, -0.025079], [5.371348, 1.610682, 0.743647], [7.163867, 3.202514, 1.514013], [7.160518, 0.849646, 2.465116], [5.298206, 2.368473, 3.033041], [5.360811, 8.010291, 4.193709], [1.7812, 2.460252, 13.004997], [7.143662, 4.046854, 12.492656], [7.144027, 1.612435, 11.607767], [1.782214, 3.261691, 10.764095], [5.356042, 0.844932, 10.019732], [7.146084, 2.43737, 9.235495], [1.781558, 4.054481, 8.416918], [5.354789, 1.642476, 7.645643], [7.148476, 3.2269, 6.883002], [7.149784, 0.870933, 5.915592], [5.295984, 2.394435, 5.360669], [1.772577, 4.934335, 14.129168], [3.558755, 6.500459, 15.256747], [1.770457, 8.083347, 15.80537], [1.770212, 5.654068, 16.659656], [3.555394, 7.313512, 17.514343], [5.377155, 4.018008, -0.059963], [7.16465, 5.612216, 0.745397], [1.805, 7.263379, 1.596716], [1.855612, 4.826095, 2.32555], [7.162753, 6.511924, 3.022775], [7.146508, 4.173014, 4.172321], [3.565619, 6.459167, 13.004155], [1.777441, 8.045423, 12.482855], [1.779175, 5.617376, 11.593686], [3.569081, 7.262337, 10.75361], [7.145398, 4.846725, 10.028078], [1.778858, 6.457933, 9.200937], [3.570599, 8.066164, 8.385659], [7.147479, 5.64635, 7.640994], [1.792736, 7.287948, 6.790014], [1.835875, 4.853731, 6.045884], [7.150511, 6.532977, 5.364919]]}}, {"cell": "Σ5(210) tilt boundary with one Br", "site": "in place of one Cu, 0.6 Å from site 2, 5 neighbours at 2.52–2.55 Å and the next at 2.87", "energy_from_the_grain_eV": -0.988, "k_mesh": [5, 4, 2], "energy_eV": -579701.3850200642, "stress_GPa": [[-0.006, 0.0028, -0.0507], [0.0028, 0.4531, 0.2744], [-0.0507, 0.2744, -1.5338]], "total_site_moment_bohr_magnetons": 0.0, "start_made_by": "relaxation in the learned potential PET-OMat", "start_angstrom": {"symbols": ["Cu", "Cu", "Cu", "Cu", "Cu", "Cu", "Cu", "Cu", "Cu", "Cu", "Cu", "Cu", "Cu", "Cu", "Cu", "Cu", "Cu", "Cu", "Cu", "Cu", "Cu", "Cu", "Cu", "Cu", "Cu", "Cu", "Cu", "Cu", "Cu", "Cu", "Cu", "Cu", "Cu", "Cu", "Cu", "Cu", "Cu", "Cu", "Cu", "Cu", "Cu", "Cu", "Cu", "Cu", "Cu", "Cu", "Cu", "Cu", "Cu", "Cu", "Cu", "Cu", "Br", "Cu", "Cu", "Cu", "Cu", "Cu", "Cu", "Cu", "Cu", "Cu", "Cu", "Cu", "Cu", "Cu", "Cu", "Cu", "Cu", "Cu", "Cu", "Cu", "Cu", "Cu", "Cu", "Cu", "Cu", "Cu", "Cu", "Cu", "Cu", "Cu", "Cu", "Cu", "Cu", "Cu", "Cu", "Cu"], "cell": [[7.1536, 0.0, 0.0], [0.0, 7.997968, 0.0], [1.758593, 0.866447, 18.300013]], "positions": [[3.570395, 0.959087, 14.124763], [5.348153, 2.562197, 15.234841], [3.55976, 4.153194, 15.779088], [3.559664, 1.719839, 16.661703], [5.347196, 3.382129, 17.476975], [7.164316, 0.089631, -0.065816], [1.822405, 1.683139, 0.722869], [3.585495, 3.329142, 1.538271], [3.585364, 0.846673, 2.456552], [1.904974, 2.547648, 3.030024], [1.950068, 7.859987, 4.314723], [5.354432, 2.431476, 12.980149], [3.565742, 4.017526, 12.492231], [3.565105, 1.583881, 11.572278], [5.356089, 3.224361, 10.729375], [1.780047, 0.804098, 10.001323], [3.568601, 2.40846, 9.171436], [5.362984, 4.009077, 8.36306], [1.784423, 1.592906, 7.618373], [3.570795, 3.243588, 6.773728], [3.571708, 0.794572, 5.969756], [1.800939, 2.385601, 5.330247], [5.352192, 4.954689, 14.126751], [7.128115, 6.563965, 15.246224], [5.347704, 8.153894, 15.79371], [5.347636, 5.722183, 16.671807], [7.13737, 7.373323, 17.501606], [1.791875, 4.088711, -0.029837], [3.587345, 5.670795, 0.739464], [5.365655, 7.275222, 1.563389], [5.349854, 4.886448, 2.466152], [3.584109, 6.443399, 3.045796], [3.578513, 4.006858, 4.209466], [7.143118, 6.429334, 12.99324], [5.354578, 8.017711, 12.488684], [5.355761, 5.57725, 11.582481], [7.145185, 7.222725, 10.74663], [3.568072, 4.799044, 10.006594], [5.357814, 6.398163, 9.194903], [7.147065, 8.000116, 8.391478], [3.57004, 5.581694, 7.634911], [5.35591, 7.205971, 6.807867], [5.37221, 4.786629, 5.889364], [3.573682, 6.331575, 5.354096], [7.134013, 0.959566, 14.126462], [1.770837, 2.569576, 15.2489], [7.137112, 4.154027, 15.778821], [7.13512, 1.719354, 16.661393], [1.769553, 3.371674, 17.522175], [3.588391, 0.092219, -0.023533], [5.352128, 1.68326, 0.724099], [7.162831, 3.366822, 1.59602], [7.156444, 0.900441, 3.043458], [5.263215, 2.552433, 3.031121], [5.204047, 7.863702, 4.319404], [1.778784, 2.43052, 12.990262], [7.143828, 4.016647, 12.490806], [7.146163, 1.584103, 11.574536], [1.779972, 3.223709, 10.733719], [5.357211, 0.804928, 10.00247], [7.146764, 2.406921, 9.172856], [1.776958, 4.009057, 8.364229], [5.35645, 1.592981, 7.619516], [7.148437, 3.228099, 6.752935], [7.149125, 0.787876, 5.994572], [5.342059, 2.384284, 5.331594], [1.775008, 4.955324, 14.126086], [3.567234, 6.562456, 15.246537], [1.772265, 8.146308, 15.749542], [1.770276, 5.718039, 16.654634], [3.556125, 7.373849, 17.500871], [5.383436, 4.08845, -0.029059], [7.164161, 5.686264, 0.730379], [1.807826, 7.275696, 1.561276], [1.820632, 4.883879, 2.465075], [7.164964, 6.343279, 3.054226], [7.155755, 4.033382, 4.193725], [3.566623, 6.429073, 12.993646], [1.777989, 8.018359, 12.493902], [1.778618, 5.578165, 11.583273], [3.567857, 7.222065, 10.747141], [7.145695, 4.79908, 10.006868], [1.780455, 6.398188, 9.194544], [3.569891, 8.001513, 8.391628], [7.147302, 5.582861, 7.630285], [1.786681, 7.205619, 6.805743], [1.773849, 4.788197, 5.888926], [7.14765, 6.383502, 5.355949]]}, "relaxed_by_dft_angstrom": {"symbols": ["Cu", "Cu", "Cu", "Cu", "Cu", "Cu", "Cu", "Cu", "Cu", "Cu", "Cu", "Cu", "Cu", "Cu", "Cu", "Cu", "Cu", "Cu", "Cu", "Cu", "Cu", "Cu", "Cu", "Cu", "Cu", "Cu", "Cu", "Cu", "Cu", "Cu", "Cu", "Cu", "Cu", "Cu", "Cu", "Cu", "Cu", "Cu", "Cu", "Cu", "Cu", "Cu", "Cu", "Cu", "Cu", "Cu", "Cu", "Cu", "Cu", "Cu", "Cu", "Cu", "Br", "Cu", "Cu", "Cu", "Cu", "Cu", "Cu", "Cu", "Cu", "Cu", "Cu", "Cu", "Cu", "Cu", "Cu", "Cu", "Cu", "Cu", "Cu", "Cu", "Cu", "Cu", "Cu", "Cu", "Cu", "Cu", "Cu", "Cu", "Cu", "Cu", "Cu", "Cu", "Cu", "Cu", "Cu", "Cu"], "cell": [[7.1536, 0.0, 0.0], [0.0, 7.997968, 0.0], [1.758593, 0.866447, 18.300013]], "positions": [[3.569397, 0.952292, 14.120512], [5.348136, 2.554141, 15.231326], [3.55877, 4.146317, 15.781195], [3.559772, 1.713792, 16.65103], [5.347123, 3.377331, 17.470577], [7.163559, 0.088244, -0.081122], [1.816469, 1.685702, 0.711165], [3.584588, 3.32178, 1.535699], [3.584606, 0.854754, 2.43265], [1.895793, 2.553421, 3.025387], [1.972633, 7.865242, 4.325016], [5.355626, 2.43343, 12.980574], [3.565321, 4.016221, 12.48071], [3.565648, 1.586087, 11.573436], [5.355317, 3.222692, 10.728355], [1.780186, 0.804311, 10.003493], [3.568345, 2.408129, 9.172193], [5.365226, 4.011794, 8.366295], [1.783814, 1.596794, 7.619799], [3.57188, 3.252677, 6.77814], [3.572396, 0.803639, 5.986273], [1.810888, 2.397364, 5.333269], [5.354287, 4.947502, 14.121921], [7.123771, 6.550824, 15.24497], [5.3484, 8.145712, 15.798703], [5.347192, 5.715926, 16.671088], [7.135371, 7.370051, 17.497805], [1.790667, 4.086509, -0.036031], [3.586428, 5.670677, 0.738237], [5.367712, 7.27994, 1.556282], [5.347754, 4.890906, 2.449287], [3.581509, 6.449823, 3.040985], [3.577267, 4.008928, 4.206066], [7.144262, 6.43447, 12.995753], [5.355607, 8.01886, 12.478916], [5.356188, 5.578757, 11.586077], [7.145614, 7.22115, 10.745937], [3.568634, 4.799383, 10.011241], [5.356591, 6.398768, 9.198807], [7.14698, 8.002187, 8.393239], [3.570701, 5.585768, 7.640835], [5.35616, 7.205531, 6.808781], [5.375398, 4.791609, 5.900681], [3.573361, 6.324545, 5.353941], [7.134491, 0.951383, 14.124839], [1.770439, 2.559024, 15.241903], [7.138371, 4.144858, 15.784241], [7.134471, 1.713712, 16.653095], [1.769548, 3.368576, 17.511466], [3.587645, 0.097962, -0.025591], [5.357283, 1.686376, 0.712636], [7.162169, 3.369458, 1.584975], [7.152436, 0.886514, 3.133314], [5.270453, 2.559046, 3.026342], [5.182075, 7.863248, 4.329707], [1.778176, 2.431315, 12.987862], [7.144752, 4.016924, 12.475593], [7.146585, 1.584639, 11.577888], [1.781597, 3.223827, 10.732515], [5.357599, 0.804075, 10.005983], [7.147803, 2.408456, 9.178451], [1.775891, 4.010921, 8.36573], [5.358112, 1.597501, 7.622915], [7.14838, 3.230367, 6.757631], [7.149193, 0.793239, 6.010732], [5.333652, 2.39657, 5.334208], [1.772621, 4.951518, 14.124558], [3.57144, 6.552822, 15.244575], [1.77146, 8.134098, 15.751128], [1.770165, 5.714686, 16.648894], [3.556479, 7.369796, 17.498003], [5.383274, 4.086919, -0.033834], [7.162587, 5.688265, 0.724921], [1.803635, 7.281141, 1.554823], [1.820901, 4.887341, 2.443922], [7.165189, 6.331889, 3.058276], [7.156492, 4.052951, 4.200025], [3.566974, 6.430514, 12.996201], [1.778318, 8.019342, 12.480266], [1.779426, 5.578908, 11.588456], [3.568555, 7.221907, 10.750265], [7.146437, 4.800622, 10.011189], [1.782959, 6.398854, 9.199774], [3.570847, 8.002379, 8.394669], [7.148496, 5.586822, 7.638309], [1.787867, 7.206079, 6.808702], [1.77187, 4.791817, 5.90021], [7.149733, 6.383013, 5.362476]]}}, {"cell": "clean Σ9(221) tilt boundary", "dft_version": "0.2.0", "k_mesh": [4, 4, 2], "energy_eV": -636592.3994712739, "stress_GPa": [[0.9708, -0.0, -0.0], [-0.0, -0.3315, -0.0619], [-0.0, -0.0619, -0.0917]], "total_site_moment_bohr_magnetons": 0.0, "start_made_by": "relaxation in the learned potential PET-OMat", "start_angstrom": {"symbols": ["Cu", "Cu", "Cu", "Cu", "Cu", "Cu", "Cu", "Cu", "Cu", "Cu", "Cu", "Cu", "Cu", "Cu", "Cu", "Cu", "Cu", "Cu", "Cu", "Cu", "Cu", "Cu", "Cu", "Cu", "Cu", "Cu", "Cu", "Cu", "Cu", "Cu", "Cu", "Cu", "Cu", "Cu", "Cu", "Cu", "Cu", "Cu", "Cu", "Cu", "Cu", "Cu", "Cu", "Cu", "Cu", "Cu", "Cu", "Cu", "Cu", "Cu", "Cu", "Cu", "Cu", "Cu", "Cu", "Cu", "Cu", "Cu", "Cu", "Cu", "Cu", "Cu", "Cu", "Cu", "Cu", "Cu", "Cu", "Cu", "Cu", "Cu", "Cu", "Cu", "Cu", "Cu", "Cu", "Cu", "Cu", "Cu", "Cu", "Cu", "Cu", "Cu", "Cu", "Cu", "Cu", "Cu", "Cu", "Cu", "Cu", "Cu", "Cu", "Cu", "Cu", "Cu", "Cu", "Cu"], "cell": [[7.587539, -0.0, -0.0], [-0.0, 7.587539, -0.0], [-0.0, 2.402721, 19.598203]], "positions": [[5.68812, 9.375625, 15.15162], [6.95271, 3.921961, 15.783178], [5.68812, 6.052104, 16.300645], [6.95271, 8.132839, 16.919518], [5.68812, 2.650113, 17.546011], [6.95271, 4.77967, 18.116128], [5.68812, 6.873918, 18.711357], [6.95271, 8.972831, 19.317715], [0.629761, 1.107482, 0.306869], [1.894351, 3.206395, 0.913228], [0.629761, 5.300643, 1.508456], [1.894351, 7.430201, 2.078573], [0.629761, 1.947474, 2.705067], [1.894351, 4.02821, 3.323939], [0.629761, 6.158352, 3.841406], [1.894351, 0.704688, 4.472964], [6.95271, 7.332763, 14.467547], [6.95271, 3.095107, 13.490438], [5.68812, 5.159107, 13.942937], [0.629761, 6.926762, 12.363475], [6.95271, 8.973816, 11.868933], [0.629761, 3.618457, 11.425226], [6.95271, 5.651525, 10.679329], [0.629761, 7.741264, 10.023437], [6.95271, 2.33905, 9.601147], [0.629761, 4.428788, 8.945255], [6.95271, 6.461857, 8.199358], [0.629761, 1.106497, 7.755652], [6.95271, 3.153552, 7.26111], [1.894351, 4.921206, 5.681647], [0.629761, 6.985206, 6.134146], [0.629761, 2.74755, 5.157038], [0.629761, 9.375625, 15.15162], [1.894351, 3.921961, 15.783178], [0.629761, 6.052104, 16.300645], [1.894351, 8.132839, 16.919518], [0.629761, 2.650113, 17.546011], [1.894351, 4.77967, 18.116128], [0.629761, 6.873918, 18.711357], [1.894351, 8.972831, 19.317715], [3.15894, 1.107482, 0.306869], [4.42353, 3.206395, 0.913228], [3.15894, 5.300643, 1.508456], [4.42353, 7.430201, 2.078573], [3.15894, 1.947474, 2.705067], [4.42353, 4.02821, 3.323939], [3.15894, 6.158352, 3.841406], [4.42353, 0.704688, 4.472964], [1.894351, 7.332763, 14.467547], [1.894351, 3.095107, 13.490438], [0.629761, 5.159107, 13.942937], [3.15894, 6.926762, 12.363475], [1.894351, 8.973816, 11.868933], [3.15894, 3.618457, 11.425226], [1.894351, 5.651525, 10.679329], [3.15894, 7.741264, 10.023437], [1.894351, 2.33905, 9.601147], [3.15894, 4.428788, 8.945255], [1.894351, 6.461857, 8.199358], [3.15894, 1.106497, 7.755652], [1.894351, 3.153552, 7.26111], [4.42353, 4.921206, 5.681647], [3.15894, 6.985206, 6.134146], [3.15894, 2.74755, 5.157038], [3.15894, 9.375625, 15.15162], [4.42353, 3.921961, 15.783178], [3.15894, 6.052104, 16.300645], [4.42353, 8.132839, 16.919518], [3.15894, 2.650113, 17.546011], [4.42353, 4.77967, 18.116128], [3.15894, 6.873918, 18.711357], [4.42353, 8.972831, 19.317715], [5.68812, 1.107482, 0.306869], [6.95271, 3.206395, 0.913228], [5.68812, 5.300643, 1.508456], [6.95271, 7.430201, 2.078573], [5.68812, 1.947474, 2.705067], [6.95271, 4.02821, 3.323939], [5.68812, 6.158352, 3.841406], [6.95271, 0.704688, 4.472964], [4.42353, 7.332763, 14.467547], [4.42353, 3.095107, 13.490438], [3.15894, 5.159107, 13.942937], [5.68812, 6.926762, 12.363475], [4.42353, 8.973816, 11.868933], [5.68812, 3.618457, 11.425226], [4.42353, 5.651525, 10.679329], [5.68812, 7.741264, 10.023437], [4.42353, 2.33905, 9.601147], [5.68812, 4.428788, 8.945255], [4.42353, 6.461857, 8.199358], [5.68812, 1.106497, 7.755652], [4.42353, 3.153552, 7.26111], [6.95271, 4.921206, 5.681647], [5.68812, 6.985206, 6.134146], [5.68812, 2.74755, 5.157038]]}, "relaxed_by_dft_angstrom": {"symbols": ["Cu", "Cu", "Cu", "Cu", "Cu", "Cu", "Cu", "Cu", "Cu", "Cu", "Cu", "Cu", "Cu", "Cu", "Cu", "Cu", "Cu", "Cu", "Cu", "Cu", "Cu", "Cu", "Cu", "Cu", "Cu", "Cu", "Cu", "Cu", "Cu", "Cu", "Cu", "Cu", "Cu", "Cu", "Cu", "Cu", "Cu", "Cu", "Cu", "Cu", "Cu", "Cu", "Cu", "Cu", "Cu", "Cu", "Cu", "Cu", "Cu", "Cu", "Cu", "Cu", "Cu", "Cu", "Cu", "Cu", "Cu", "Cu", "Cu", "Cu", "Cu", "Cu", "Cu", "Cu", "Cu", "Cu", "Cu", "Cu", "Cu", "Cu", "Cu", "Cu", "Cu", "Cu", "Cu", "Cu", "Cu", "Cu", "Cu", "Cu", "Cu", "Cu", "Cu", "Cu", "Cu", "Cu", "Cu", "Cu", "Cu", "Cu", "Cu", "Cu", "Cu", "Cu", "Cu", "Cu"], "cell": [[7.587539, 0.0, 0.0], [0.0, 7.587539, 0.0], [0.0, 2.402721, 19.598203]], "positions": [[5.68812, 9.375625, 15.15162], [6.95271, 3.921961, 15.783178], [5.68812, 6.052104, 16.300645], [6.95271, 8.132839, 16.919518], [5.68812, 2.650113, 17.546011], [6.95271, 4.77967, 18.116128], [5.68812, 6.873918, 18.711357], [6.95271, 8.972831, 19.317715], [0.629761, 1.107482, 0.306869], [1.894351, 3.206395, 0.913228], [0.629761, 5.300643, 1.508456], [1.894351, 7.430201, 2.078573], [0.629761, 1.947474, 2.705067], [1.894351, 4.02821, 3.323939], [0.629761, 6.158352, 3.841406], [1.894351, 0.704688, 4.472964], [6.95271, 7.332763, 14.467547], [6.95271, 3.095107, 13.490438], [5.68812, 5.159107, 13.942937], [0.629761, 6.926762, 12.363475], [6.95271, 8.973816, 11.868933], [0.629761, 3.618457, 11.425226], [6.95271, 5.651525, 10.679329], [0.629761, 7.741264, 10.023437], [6.95271, 2.33905, 9.601147], [0.629761, 4.428788, 8.945255], [6.95271, 6.461857, 8.199358], [0.629761, 1.106497, 7.755652], [6.95271, 3.153552, 7.26111], [1.894351, 4.921206, 5.681647], [0.629761, 6.985206, 6.134146], [0.629761, 2.74755, 5.157038], [0.629761, 9.375625, 15.15162], [1.894351, 3.921961, 15.783178], [0.629761, 6.052104, 16.300645], [1.894351, 8.132839, 16.919518], [0.629761, 2.650113, 17.546011], [1.894351, 4.77967, 18.116128], [0.629761, 6.873918, 18.711357], [1.894351, 8.972831, 19.317715], [3.15894, 1.107482, 0.306869], [4.42353, 3.206395, 0.913228], [3.15894, 5.300643, 1.508456], [4.42353, 7.430201, 2.078573], [3.15894, 1.947474, 2.705067], [4.42353, 4.02821, 3.323939], [3.15894, 6.158352, 3.841406], [4.42353, 0.704688, 4.472964], [1.894351, 7.332763, 14.467547], [1.894351, 3.095107, 13.490438], [0.629761, 5.159107, 13.942937], [3.15894, 6.926762, 12.363475], [1.894351, 8.973816, 11.868933], [3.15894, 3.618457, 11.425226], [1.894351, 5.651525, 10.679329], [3.15894, 7.741264, 10.023437], [1.894351, 2.33905, 9.601147], [3.15894, 4.428788, 8.945255], [1.894351, 6.461857, 8.199358], [3.15894, 1.106497, 7.755652], [1.894351, 3.153552, 7.26111], [4.42353, 4.921206, 5.681647], [3.15894, 6.985206, 6.134146], [3.15894, 2.74755, 5.157038], [3.15894, 9.375625, 15.15162], [4.42353, 3.921961, 15.783178], [3.15894, 6.052104, 16.300645], [4.42353, 8.132839, 16.919518], [3.15894, 2.650113, 17.546011], [4.42353, 4.77967, 18.116128], [3.15894, 6.873918, 18.711357], [4.42353, 8.972831, 19.317715], [5.68812, 1.107482, 0.306869], [6.95271, 3.206395, 0.913228], [5.68812, 5.300643, 1.508456], [6.95271, 7.430201, 2.078573], [5.68812, 1.947474, 2.705067], [6.95271, 4.02821, 3.323939], [5.68812, 6.158352, 3.841406], [6.95271, 0.704688, 4.472964], [4.42353, 7.332763, 14.467547], [4.42353, 3.095107, 13.490438], [3.15894, 5.159107, 13.942937], [5.68812, 6.926762, 12.363475], [4.42353, 8.973816, 11.868933], [5.68812, 3.618457, 11.425226], [4.42353, 5.651525, 10.679329], [5.68812, 7.741264, 10.023437], [4.42353, 2.33905, 9.601147], [5.68812, 4.428788, 8.945255], [4.42353, 6.461857, 8.199358], [5.68812, 1.106497, 7.755652], [4.42353, 3.153552, 7.26111], [6.95271, 4.921206, 5.681647], [5.68812, 6.985206, 6.134146], [5.68812, 2.74755, 5.157038]]}}, {"cell": "Σ9(221) tilt boundary with one Br", "site": "in place of one Cu, 0.1 Å from site 2, with like sites only 2.53 Å apart, 10 neighbours at 2.49–2.77 Å and the next at 3.48", "energy_from_the_grain_eV": -0.827, "k_mesh": [4, 4, 2], "energy_eV": -632752.3592391195, "stress_GPa": [[-0.5392, -0.0, -0.0], [-0.0, -1.6069, 0.2786], [-0.0, 0.2786, -2.5232]], "total_site_moment_bohr_magnetons": 0.0, "start_made_by": "relaxation in the learned potential PET-OMat", "start_angstrom": {"symbols": ["Cu", "Cu", "Cu", "Cu", "Cu", "Cu", "Cu", "Cu", "Cu", "Cu", "Cu", "Cu", "Cu", "Cu", "Cu", "Cu", "Cu", "Cu", "Cu", "Cu", "Cu", "Cu", "Cu", "Cu", "Cu", "Cu", "Cu", "Cu", "Cu", "Cu", "Cu", "Cu", "Cu", "Cu", "Cu", "Cu", "Cu", "Cu", "Cu", "Cu", "Cu", "Cu", "Cu", "Cu", "Cu", "Cu", "Cu", "Cu", "Cu", "Cu", "Cu", "Cu", "Cu", "Cu", "Cu", "Cu", "Cu", "Cu", "Cu", "Cu", "Br", "Cu", "Cu", "Cu", "Cu", "Cu", "Cu", "Cu", "Cu", "Cu", "Cu", "Cu", "Cu", "Cu", "Cu", "Cu", "Cu", "Cu", "Cu", "Cu", "Cu", "Cu", "Cu", "Cu", "Cu", "Cu", "Cu", "Cu", "Cu", "Cu", "Cu", "Cu", "Cu", "Cu", "Cu", "Cu"], "cell": [[7.587539, 0.0, 0.0], [0.0, 7.587539, 0.0], [0.0, 2.402721, 19.598203]], "positions": [[5.689064, 9.384632, 15.163031], [6.952199, 3.931459, 15.797183], [5.689064, 6.065991, 16.305399], [6.952782, 8.149091, 16.917642], [5.689064, 2.669204, 17.544476], [6.952908, 4.800119, 18.113172], [5.689064, 6.897311, 18.70052], [6.950523, 8.999415, 19.300767], [0.630029, 1.1298, 0.288819], [1.895295, 3.232006, 0.873321], [0.62803, 5.34029, 1.46647], [1.895295, 7.4502, 2.047495], [0.629719, 1.966679, 2.657773], [1.895295, 4.072484, 3.222339], [0.615506, 6.201379, 3.810666], [1.895295, 0.725793, 4.434735], [6.949936, 7.342674, 14.480894], [6.952144, 3.097339, 13.5162], [5.689064, 5.157004, 13.966007], [0.619961, 6.883578, 12.403896], [6.951285, 8.945698, 11.928378], [0.627412, 3.584657, 11.474465], [6.943761, 5.615316, 10.724208], [0.625992, 7.692406, 10.107256], [6.946353, 2.30495, 9.654209], [0.607106, 4.395676, 9.053892], [6.954253, 6.397884, 8.199584], [0.582557, 1.016854, 7.887452], [6.88723, 3.117747, 7.248944], [1.895295, 4.993777, 5.511875], [0.638048, 7.01146, 6.14196], [0.57762, 2.809651, 4.983362], [0.631358, 9.381848, 15.157894], [1.895295, 3.931929, 15.804619], [0.629877, 6.068134, 16.305803], [1.895295, 8.148397, 16.914133], [0.629096, 2.666219, 17.542146], [1.895295, 4.799173, 18.108905], [0.629496, 6.897489, 18.694469], [1.895295, 8.99701, 19.292261], [3.16056, 1.1298, 0.288819], [4.425204, 3.236471, 0.890787], [3.16256, 5.34029, 1.46647], [4.425736, 7.460781, 2.058569], [3.160871, 1.966679, 2.657773], [4.431821, 4.08946, 3.268063], [3.175084, 6.201379, 3.810666], [4.424508, 0.729258, 4.463334], [1.895295, 7.34126, 14.477527], [1.895295, 3.117794, 13.526739], [0.628117, 5.153438, 13.982618], [3.170629, 6.883578, 12.403896], [1.895295, 8.918043, 12.017445], [3.163178, 3.584657, 11.474465], [1.895295, 5.611137, 10.744342], [3.164598, 7.692406, 10.107256], [1.895295, 2.255156, 9.769742], [3.183483, 4.395676, 9.053892], [1.895295, 6.458802, 8.257723], [3.208032, 1.016854, 7.887452], [1.895295, 3.150369, 7.157262], [4.44196, 4.952152, 5.66535], [3.152541, 7.01146, 6.14196], [3.212969, 2.809651, 4.983362], [3.159231, 9.381848, 15.157894], [4.425929, 3.931459, 15.797183], [3.160712, 6.068134, 16.305803], [4.425346, 8.149091, 16.917642], [3.161494, 2.666219, 17.542146], [4.425221, 4.800119, 18.113172], [3.161094, 6.897489, 18.694469], [4.427605, 8.999415, 19.300767], [5.689064, 1.133321, 0.297836], [6.952924, 3.236471, 0.890787], [5.689064, 5.339492, 1.482812], [6.952392, 7.460781, 2.058569], [5.689064, 1.979627, 2.682572], [6.946307, 4.08946, 3.268063], [5.689064, 6.20834, 3.824482], [6.95362, 0.729258, 4.463334], [4.428192, 7.342674, 14.480894], [4.425985, 3.097339, 13.5162], [3.162473, 5.153438, 13.982618], [5.689064, 6.902075, 12.386788], [4.426844, 8.945698, 11.928378], [5.689064, 3.585537, 11.460062], [4.434367, 5.615316, 10.724208], [5.689064, 7.696098, 10.063802], [4.431775, 2.30495, 9.654209], [5.689064, 4.39192, 8.975524], [4.423876, 6.397884, 8.199584], [5.689064, 1.059998, 7.825948], [4.490898, 3.117747, 7.248944], [6.936168, 4.952152, 5.66535], [5.689064, 7.020026, 6.135871], [5.689064, 2.796451, 5.100766]]}, "relaxed_by_dft_angstrom": {"symbols": ["Cu", "Cu", "Cu", "Cu", "Cu", "Cu", "Cu", "Cu", "Cu", "Cu", "Cu", "Cu", "Cu", "Cu", "Cu", "Cu", "Cu", "Cu", "Cu", "Cu", "Cu", "Cu", "Cu", "Cu", "Cu", "Cu", "Cu", "Cu", "Cu", "Cu", "Cu", "Cu", "Cu", "Cu", "Cu", "Cu", "Cu", "Cu", "Cu", "Cu", "Cu", "Cu", "Cu", "Cu", "Cu", "Cu", "Cu", "Cu", "Cu", "Cu", "Cu", "Cu", "Cu", "Cu", "Cu", "Cu", "Cu", "Cu", "Cu", "Cu", "Br", "Cu", "Cu", "Cu", "Cu", "Cu", "Cu", "Cu", "Cu", "Cu", "Cu", "Cu", "Cu", "Cu", "Cu", "Cu", "Cu", "Cu", "Cu", "Cu", "Cu", "Cu", "Cu", "Cu", "Cu", "Cu", "Cu", "Cu", "Cu", "Cu", "Cu", "Cu", "Cu", "Cu", "Cu", "Cu"], "cell": [[7.587539, 0.0, 0.0], [0.0, 7.587539, 0.0], [0.0, 2.402721, 19.598203]], "positions": [[5.689064, 9.387764, 15.165589], [6.950313, 3.932466, 15.796211], [5.689064, 6.064618, 16.305657], [6.953491, 8.152176, 16.919247], [5.689064, 2.668473, 17.543677], [6.952051, 4.799518, 18.114667], [5.689064, 6.898364, 18.695962], [6.950462, 8.999631, 19.303888], [0.631657, 1.127576, 0.287226], [1.895295, 3.230479, 0.874826], [0.630164, 5.33783, 1.463828], [1.895295, 7.446693, 2.048457], [0.630383, 1.96263, 2.656252], [1.895295, 4.070231, 3.222998], [0.617014, 6.197576, 3.810917], [1.895295, 0.720385, 4.432631], [6.94873, 7.341703, 14.489301], [6.953599, 3.101316, 13.514609], [5.689064, 5.160638, 13.968837], [0.617827, 6.883106, 12.409324], [6.950579, 8.951296, 11.921699], [0.627478, 3.586712, 11.469969], [6.942282, 5.620427, 10.721461], [0.625868, 7.699693, 10.116204], [6.94485, 2.307448, 9.652838], [0.609758, 4.398189, 9.055719], [6.953525, 6.401884, 8.21311], [0.575725, 1.006361, 7.89663], [6.883313, 3.126578, 7.24743], [1.895295, 4.990458, 5.515281], [0.63487, 7.001204, 6.14353], [0.573038, 2.812141, 4.970107], [0.630076, 9.386261, 15.159625], [1.895295, 3.929513, 15.80583], [0.629393, 6.068345, 16.308558], [1.895295, 8.151951, 16.912687], [0.62774, 2.666427, 17.540585], [1.895295, 4.801711, 18.109429], [0.630288, 6.898142, 18.693546], [1.895295, 8.998029, 19.289657], [3.158932, 1.127576, 0.287226], [4.424958, 3.23411, 0.888435], [3.160426, 5.33783, 1.463828], [4.425871, 7.459237, 2.059485], [3.160207, 1.96263, 2.656252], [4.432881, 4.088224, 3.262632], [3.173575, 6.197576, 3.810917], [4.422929, 0.721621, 4.461661], [1.895295, 7.341742, 14.483112], [1.895295, 3.123152, 13.525902], [0.628947, 5.15767, 13.994731], [3.172762, 6.883106, 12.409324], [1.895295, 8.918859, 12.020941], [3.163112, 3.586712, 11.469969], [1.895295, 5.620012, 10.737346], [3.164721, 7.699693, 10.116204], [1.895295, 2.256596, 9.778934], [3.180831, 4.398189, 9.055719], [1.895295, 6.462184, 8.266936], [3.214865, 1.006361, 7.89663], [1.895295, 3.111992, 7.143778], [4.444512, 4.951199, 5.645138], [3.155719, 7.001204, 6.14353], [3.217551, 2.812141, 4.970107], [3.160513, 9.386261, 15.159625], [4.427815, 3.932466, 15.796211], [3.161197, 6.068345, 16.308558], [4.424637, 8.152176, 16.919247], [3.162849, 2.666427, 17.540585], [4.426078, 4.799518, 18.114667], [3.160301, 6.898142, 18.693546], [4.427666, 8.999631, 19.303888], [5.689064, 1.131683, 0.297291], [6.953171, 3.23411, 0.888435], [5.689064, 5.334194, 1.477926], [6.952257, 7.459237, 2.059485], [5.689064, 1.975817, 2.68316], [6.945247, 4.088224, 3.262632], [5.689064, 6.21038, 3.820568], [6.9552, 0.721621, 4.461661], [4.429398, 7.341703, 14.489301], [4.424529, 3.101316, 13.514609], [3.161642, 5.15767, 13.994731], [5.689064, 6.909602, 12.387815], [4.42755, 8.951296, 11.921699], [5.689064, 3.585329, 11.452791], [4.435846, 5.620427, 10.721461], [5.689064, 7.704433, 10.063612], [4.433278, 2.307448, 9.652838], [5.689064, 4.393087, 8.977972], [4.424603, 6.401884, 8.21311], [5.689064, 1.063601, 7.8257], [4.494815, 3.126578, 7.24743], [6.933616, 4.951199, 5.645138], [5.689064, 7.013776, 6.142262], [5.689064, 2.795966, 5.094114]]}}, {"cell": "Σ9(221) tilt boundary with one Br", "site": "in place of one Cu, 0.2 Å from site 3, with like sites only 2.53 Å apart, 11 neighbours at 2.39–3.02 Å and the next at 3.45", "energy_from_the_grain_eV": -0.773, "k_mesh": [4, 4, 2], "energy_eV": -632752.3587657232, "stress_GPa": [[-0.5532, -0.0, -0.0], [-0.0, -1.6492, 0.2632], [-0.0, 0.2632, -1.8142]], "total_site_moment_bohr_magnetons": 0.0, "start_made_by": "relaxation in the learned potential PET-OMat", "start_angstrom": {"symbols": ["Cu", "Cu", "Cu", "Cu", "Cu", "Cu", "Cu", "Cu", "Cu", "Cu", "Cu", "Cu", "Cu", "Cu", "Cu", "Cu", "Cu", "Cu", "Cu", "Cu", "Cu", "Cu", "Cu", "Cu", "Cu", "Cu", "Cu", "Cu", "Cu", "Cu", "Cu", "Cu", "Cu", "Cu", "Cu", "Cu", "Cu", "Cu", "Cu", "Cu", "Cu", "Cu", "Cu", "Cu", "Cu", "Cu", "Cu", "Cu", "Cu", "Cu", "Cu", "Cu", "Cu", "Cu", "Cu", "Cu", "Cu", "Cu", "Cu", "Cu", "Cu", "Cu", "Cu", "Cu", "Cu", "Cu", "Cu", "Cu", "Cu", "Cu", "Cu", "Cu", "Cu", "Cu", "Cu", "Cu", "Cu", "Cu", "Cu", "Cu", "Cu", "Cu", "Cu", "Cu", "Br", "Cu", "Cu", "Cu", "Cu", "Cu", "Cu", "Cu", "Cu", "Cu", "Cu", "Cu"], "cell": [[7.587539, 0.0, 0.0], [0.0, 7.587539, 0.0], [0.0, 2.402721, 19.598203]], "positions": [[5.693267, 9.371567, 15.204291], [6.959086, 3.902175, 15.82303], [5.698403, 6.047639, 16.351529], [6.957112, 8.125971, 16.939657], [5.691317, 2.646008, 17.589064], [6.955169, 4.777137, 18.141723], [5.689745, 6.880248, 18.735229], [6.955047, 8.973135, 19.338074], [0.630705, 1.111571, 0.321102], [1.895101, 3.218227, 0.9223], [0.630705, 5.308279, 1.519806], [1.894568, 7.439835, 2.087782], [0.630705, 1.968131, 2.698236], [1.8958, 4.048916, 3.331771], [0.630705, 6.170347, 3.846376], [1.895194, 0.733188, 4.454525], [6.949957, 7.329024, 14.459525], [6.97285, 3.090457, 13.516992], [5.701262, 5.136993, 14.036013], [0.630705, 6.838627, 12.335981], [7.020618, 8.935319, 11.888309], [0.630705, 3.636506, 11.432902], [6.98308, 5.664215, 10.552285], [0.630705, 7.76488, 10.00746], [6.95011, 2.37389, 9.61945], [0.630705, 4.417732, 8.857274], [6.960047, 6.459886, 8.134635], [0.630705, 1.112128, 7.768792], [6.95703, 3.125372, 7.224559], [1.895606, 4.949628, 5.705168], [0.630705, 7.034399, 6.105544], [0.630705, 2.774506, 5.131417], [0.630705, 9.352824, 15.166174], [1.889862, 3.902175, 15.82303], [0.630705, 6.047307, 16.322419], [1.891837, 8.125971, 16.939657], [0.630705, 2.63915, 17.570303], [1.89378, 4.777137, 18.141723], [0.630705, 6.875006, 18.725618], [1.893902, 8.973135, 19.338074], [3.15922, 1.114745, 0.330754], [4.424474, 3.219595, 0.92706], [3.159409, 5.310076, 1.52261], [4.424474, 7.44125, 2.091103], [3.159985, 1.969266, 2.704357], [4.424474, 4.049501, 3.333299], [3.159394, 6.170939, 3.845324], [4.424474, 0.73271, 4.459137], [1.898992, 7.329024, 14.459525], [1.876099, 3.090457, 13.516992], [0.630705, 5.160274, 13.998683], [3.109862, 6.729924, 12.332954], [1.82833, 8.935319, 11.888309], [3.122756, 3.815315, 11.489765], [1.865869, 5.664215, 10.552285], [3.11667, 7.717428, 9.949531], [1.898839, 2.37389, 9.61945], [3.153095, 4.42059, 8.876749], [1.888901, 6.459886, 8.134635], [3.164544, 1.12239, 7.754699], [1.891919, 3.125372, 7.224559], [4.424474, 4.952406, 5.701528], [3.158926, 7.030213, 6.105471], [3.16084, 2.772889, 5.139447], [3.155681, 9.371567, 15.204291], [4.424474, 3.910111, 15.848632], [3.150546, 6.047639, 16.351529], [4.424474, 8.131777, 16.951071], [3.157632, 2.646008, 17.589064], [4.424474, 4.781942, 18.152282], [3.159204, 6.880248, 18.735229], [4.424474, 8.975582, 19.343678], [5.689729, 1.114745, 0.330754], [6.953847, 3.218227, 0.9223], [5.689539, 5.310076, 1.52261], [6.95438, 7.439835, 2.087782], [5.688964, 1.969266, 2.704357], [6.953149, 4.048916, 3.331771], [5.689554, 6.170939, 3.845324], [6.953755, 0.733188, 4.454525], [4.424474, 7.263494, 14.536099], [4.424474, 3.154133, 13.557786], [3.147686, 5.136993, 14.036013], [5.739087, 6.729924, 12.332954], [4.424474, 8.925284, 12.009935], [5.726193, 3.815315, 11.489765], [4.424474, 5.669869, 10.543666], [5.732278, 7.717428, 9.949531], [4.424474, 2.395417, 9.599173], [5.695853, 4.42059, 8.876749], [4.424474, 6.466726, 8.140641], [5.684405, 1.12239, 7.754699], [4.424474, 3.142413, 7.230502], [6.953343, 4.949628, 5.705168], [5.690023, 7.030213, 6.105471], [5.688108, 2.772889, 5.139447]]}, "relaxed_by_dft_angstrom": {"symbols": ["Cu", "Cu", "Cu", "Cu", "Cu", "Cu", "Cu", "Cu", "Cu", "Cu", "Cu", "Cu", "Cu", "Cu", "Cu", "Cu", "Cu", "Cu", "Cu", "Cu", "Cu", "Cu", "Cu", "Cu", "Cu", "Cu", "Cu", "Cu", "Cu", "Cu", "Cu", "Cu", "Cu", "Cu", "Cu", "Cu", "Cu", "Cu", "Cu", "Cu", "Cu", "Cu", "Cu", "Cu", "Cu", "Cu", "Cu", "Cu", "Cu", "Cu", "Cu", "Cu", "Cu", "Cu", "Cu", "Cu", "Cu", "Cu", "Cu", "Cu", "Cu", "Cu", "Cu", "Cu", "Cu", "Cu", "Cu", "Cu", "Cu", "Cu", "Cu", "Cu", "Cu", "Cu", "Cu", "Cu", "Cu", "Cu", "Cu", "Cu", "Cu", "Cu", "Cu", "Cu", "Br", "Cu", "Cu", "Cu", "Cu", "Cu", "Cu", "Cu", "Cu", "Cu", "Cu", "Cu"], "cell": [[7.587539, 0.0, 0.0], [0.0, 7.587539, 0.0], [0.0, 2.402721, 19.598203]], "positions": [[5.692694, 9.377935, 15.201515], [6.960032, 3.900304, 15.81907], [5.698502, 6.04586, 16.353307], [6.957687, 8.130939, 16.938193], [5.692639, 2.646706, 17.587424], [6.95361, 4.777381, 18.144774], [5.689087, 6.881824, 18.731634], [6.954781, 8.975046, 19.339805], [0.630705, 1.108533, 0.31996], [1.894808, 3.218332, 0.921669], [0.630705, 5.307441, 1.520104], [1.895145, 7.439966, 2.092078], [0.630705, 1.967082, 2.696975], [1.89754, 4.049726, 3.328985], [0.630705, 6.171313, 3.849878], [1.894373, 0.73293, 4.455086], [6.95204, 7.319868, 14.484917], [6.975973, 3.101584, 13.508955], [5.701567, 5.139705, 14.041715], [0.630705, 6.86735, 12.349608], [7.019695, 8.952015, 11.869497], [0.630705, 3.625776, 11.410314], [6.982589, 5.666618, 10.567039], [0.630705, 7.760773, 10.005941], [6.95214, 2.366555, 9.60275], [0.630705, 4.415185, 8.867084], [6.959157, 6.45648, 8.139908], [0.630705, 1.113141, 7.773117], [6.958217, 3.127633, 7.222247], [1.897878, 4.94947, 5.695772], [0.630705, 7.033679, 6.110664], [0.630705, 2.782946, 5.121307], [0.630705, 9.358286, 15.162447], [1.888917, 3.900304, 15.81907], [0.630705, 6.040802, 16.333995], [1.891261, 8.130939, 16.938193], [0.630705, 2.640882, 17.568124], [1.895338, 4.777381, 18.144774], [0.630705, 6.879506, 18.72474], [1.894168, 8.975046, 19.339805], [3.159983, 1.113604, 0.330459], [4.424474, 3.218804, 0.927532], [3.159494, 5.308546, 1.518769], [4.424474, 7.439813, 2.092441], [3.160113, 1.968157, 2.703903], [4.424474, 4.051985, 3.332619], [3.159637, 6.171843, 3.845726], [4.424474, 0.730066, 4.453899], [1.896908, 7.319868, 14.484917], [1.872975, 3.101584, 13.508955], [0.630705, 5.168283, 14.001908], [3.102794, 6.736497, 12.34668], [1.829253, 8.952015, 11.869497], [3.114199, 3.79512, 11.460546], [1.86636, 5.666618, 10.567039], [3.118135, 7.711097, 9.947518], [1.896809, 2.366555, 9.60275], [3.152517, 4.414765, 8.888898], [1.889791, 6.45648, 8.139908], [3.163043, 1.119967, 7.757443], [1.890731, 3.127633, 7.222247], [4.424474, 4.949563, 5.69834], [3.160384, 7.027871, 6.106588], [3.161146, 2.776271, 5.134507], [3.156254, 9.377935, 15.201515], [4.424474, 3.905995, 15.845537], [3.150446, 6.04586, 16.353307], [4.424474, 8.13742, 16.950284], [3.15631, 2.646706, 17.587424], [4.424474, 4.78345, 18.150217], [3.159862, 6.881824, 18.731634], [4.424474, 8.978392, 19.343296], [5.688965, 1.113604, 0.330459], [6.954141, 3.218332, 0.921669], [5.689454, 5.308546, 1.518769], [6.953804, 7.439966, 2.092078], [5.688835, 1.968157, 2.703903], [6.951409, 4.049726, 3.328985], [5.689311, 6.171843, 3.845726], [6.954576, 0.73293, 4.455086], [4.424474, 7.261316, 14.555632], [4.424474, 3.168889, 13.544913], [3.147382, 5.139705, 14.041715], [5.746155, 6.736497, 12.34668], [4.424474, 8.908881, 12.026019], [5.734749, 3.79512, 11.460546], [4.424474, 5.662621, 10.562342], [5.730814, 7.711097, 9.947518], [4.424474, 2.386205, 9.593479], [5.696432, 4.414765, 8.888898], [4.424474, 6.46161, 8.150513], [5.685905, 1.119967, 7.757443], [4.424474, 3.141869, 7.230842], [6.95107, 4.94947, 5.695772], [5.688564, 7.027871, 6.106588], [5.687803, 2.776271, 5.134507]]}}, {"cell": "Σ9(221) tilt boundary with one Br", "site": "in place of one Cu, 0.2 Å from site 4, with like sites only 2.53 Å apart, 11 neighbours at 2.40–2.92 Å and the next at 3.43", "energy_from_the_grain_eV": -0.742, "k_mesh": [4, 4, 2], "energy_eV": -632752.3274478895, "stress_GPa": [[-0.4137, -0.0, -0.0], [-0.0, -1.8672, -0.1665], [-0.0, -0.1665, -1.8224]], "total_site_moment_bohr_magnetons": 0.0, "start_made_by": "relaxation in the learned potential PET-OMat", "start_angstrom": {"symbols": ["Cu", "Cu", "Cu", "Cu", "Cu", "Cu", "Cu", "Cu", "Cu", "Cu", "Cu", "Cu", "Cu", "Cu", "Cu", "Cu", "Cu", "Cu", "Cu", "Cu", "Cu", "Cu", "Cu", "Cu", "Cu", "Cu", "Cu", "Cu", "Cu", "Cu", "Cu", "Cu", "Cu", "Cu", "Cu", "Cu", "Cu", "Cu", "Cu", "Cu", "Cu", "Cu", "Cu", "Cu", "Cu", "Cu", "Cu", "Cu", "Cu", "Cu", "Cu", "Cu", "Cu", "Cu", "Cu", "Cu", "Cu", "Cu", "Cu", "Cu", "Cu", "Br", "Cu", "Cu", "Cu", "Cu", "Cu", "Cu", "Cu", "Cu", "Cu", "Cu", "Cu", "Cu", "Cu", "Cu", "Cu", "Cu", "Cu", "Cu", "Cu", "Cu", "Cu", "Cu", "Cu", "Cu", "Cu", "Cu", "Cu", "Cu", "Cu", "Cu", "Cu", "Cu", "Cu", "Cu"], "cell": [[7.587539, 0.0, 0.0], [0.0, 7.587539, 0.0], [0.0, 2.402721, 19.598203]], "positions": [[5.690043, 9.37655, 15.149208], [6.954499, 3.925397, 15.785626], [5.689028, 6.053668, 16.299648], [6.953437, 8.131704, 16.913517], [5.689563, 2.646234, 17.534597], [6.952854, 4.777718, 18.102952], [5.688792, 6.869896, 18.697496], [6.953274, 8.961768, 19.299047], [0.630705, 1.105431, 0.273996], [1.89323, 3.202689, 0.88677], [0.630705, 5.281221, 1.494767], [1.887645, 7.422883, 2.027198], [0.630705, 1.950175, 2.654344], [1.898598, 4.003196, 3.32868], [0.630705, 6.141218, 3.816981], [1.870508, 0.686466, 4.379174], [6.954888, 7.33591, 14.478636], [6.957913, 3.107872, 13.509058], [5.689322, 5.163295, 13.954531], [0.630705, 6.942584, 12.379522], [6.953411, 8.987096, 11.903776], [0.630705, 3.640926, 11.451422], [6.958114, 5.668782, 10.701129], [0.630705, 7.762441, 10.052885], [6.960742, 2.366462, 9.644392], [0.630705, 4.458715, 8.956652], [6.951704, 6.47911, 8.209931], [0.630705, 1.105011, 7.798556], [6.971533, 3.156665, 7.289894], [1.829688, 4.941984, 5.685844], [0.630705, 7.042118, 6.119343], [0.630705, 2.729716, 5.16317], [0.630705, 9.376289, 15.152169], [1.89445, 3.925397, 15.785626], [0.630705, 6.052699, 16.298646], [1.895512, 8.131704, 16.913517], [0.630705, 2.645543, 17.534475], [1.896095, 4.777718, 18.102952], [0.630705, 6.870454, 18.696764], [1.895675, 8.961768, 19.299047], [3.160031, 1.10107, 0.28207], [4.424474, 3.196039, 0.880412], [3.159185, 5.280912, 1.490781], [4.424474, 7.414143, 2.032786], [3.15643, 1.949642, 2.664953], [4.424474, 3.991758, 3.278968], [3.12527, 6.178535, 3.780365], [4.424474, 0.682408, 4.373679], [1.89406, 7.33591, 14.478636], [1.891036, 3.107872, 13.509058], [0.630705, 5.169277, 13.945693], [3.156047, 6.930707, 12.391129], [1.895538, 8.987096, 11.903776], [3.157936, 3.642344, 11.470283], [1.890835, 5.668782, 10.701129], [3.150423, 7.758201, 10.084399], [1.888207, 2.366462, 9.644392], [3.156027, 4.437791, 8.997128], [1.897245, 6.47911, 8.209931], [3.144146, 1.125987, 7.848554], [1.877416, 3.156665, 7.289894], [4.424474, 4.957445, 5.843663], [3.108013, 7.153797, 6.123762], [3.122946, 2.596013, 5.195208], [3.158906, 9.37655, 15.149208], [4.424474, 3.925082, 15.789316], [3.159921, 6.053668, 16.299648], [4.424474, 8.132241, 16.910814], [3.159385, 2.646234, 17.534597], [4.424474, 4.776394, 18.103624], [3.160157, 6.869896, 18.697496], [4.424474, 8.962258, 19.29575], [5.688918, 1.10107, 0.28207], [6.955719, 3.202689, 0.88677], [5.689764, 5.280912, 1.490781], [6.961303, 7.422883, 2.027198], [5.692519, 1.949642, 2.664953], [6.950351, 4.003196, 3.32868], [5.723679, 6.178535, 3.780365], [6.97844, 0.686466, 4.379174], [4.424474, 7.336632, 14.477824], [4.424474, 3.109248, 13.514166], [3.159627, 5.163295, 13.954531], [5.692902, 6.930707, 12.391129], [4.424474, 8.976828, 11.924476], [5.691013, 3.642344, 11.470283], [4.424474, 5.664223, 10.714051], [5.698526, 7.758201, 10.084399], [4.424474, 2.357882, 9.677837], [5.692922, 4.437791, 8.997128], [4.424474, 6.551825, 8.286699], [5.704803, 1.125987, 7.848554], [4.424474, 3.080164, 7.3359], [7.01926, 4.941984, 5.685844], [5.740936, 7.153797, 6.123762], [5.726003, 2.596013, 5.195208]]}, "relaxed_by_dft_angstrom": {"symbols": ["Cu", "Cu", "Cu", "Cu", "Cu", "Cu", "Cu", "Cu", "Cu", "Cu", "Cu", "Cu", "Cu", "Cu", "Cu", "Cu", "Cu", "Cu", "Cu", "Cu", "Cu", "Cu", "Cu", "Cu", "Cu", "Cu", "Cu", "Cu", "Cu", "Cu", "Cu", "Cu", "Cu", "Cu", "Cu", "Cu", "Cu", "Cu", "Cu", "Cu", "Cu", "Cu", "Cu", "Cu", "Cu", "Cu", "Cu", "Cu", "Cu", "Cu", "Cu", "Cu", "Cu", "Cu", "Cu", "Cu", "Cu", "Cu", "Cu", "Cu", "Cu", "Br", "Cu", "Cu", "Cu", "Cu", "Cu", "Cu", "Cu", "Cu", "Cu", "Cu", "Cu", "Cu", "Cu", "Cu", "Cu", "Cu", "Cu", "Cu", "Cu", "Cu", "Cu", "Cu", "Cu", "Cu", "Cu", "Cu", "Cu", "Cu", "Cu", "Cu", "Cu", "Cu", "Cu", "Cu"], "cell": [[7.587539, 0.0, 0.0], [0.0, 7.587539, 0.0], [0.0, 2.402721, 19.598203]], "positions": [[5.690078, 9.380402, 15.152259], [6.954617, 3.924652, 15.784769], [5.689416, 6.05305, 16.301532], [6.952947, 8.135141, 16.913504], [5.688958, 2.646344, 17.535031], [6.952793, 4.77662, 18.103405], [5.689919, 6.868721, 18.69709], [6.953579, 8.959084, 19.299428], [0.630705, 1.100649, 0.275056], [1.892368, 3.199531, 0.885355], [0.630705, 5.276031, 1.490615], [1.887535, 7.420853, 2.029217], [0.630705, 1.944192, 2.654948], [1.895811, 4.003918, 3.313301], [0.630705, 6.141449, 3.815047], [1.87035, 0.678881, 4.389845], [6.956146, 7.332416, 14.486746], [6.957245, 3.11115, 13.50776], [5.689514, 5.167071, 13.961657], [0.630705, 6.939941, 12.378647], [6.952407, 8.991796, 11.900413], [0.630705, 3.646705, 11.446107], [6.958066, 5.671554, 10.693913], [0.630705, 7.774204, 10.06399], [6.961029, 2.370834, 9.639037], [0.630705, 4.458744, 8.951951], [6.953517, 6.494334, 8.237776], [0.630705, 1.099112, 7.801103], [6.974802, 3.148824, 7.283168], [1.830903, 4.928791, 5.666151], [0.630705, 7.014828, 6.132632], [0.630705, 2.73494, 5.14707], [0.630705, 9.379338, 15.155165], [1.894332, 3.924652, 15.784769], [0.630705, 6.051197, 16.301273], [1.896001, 8.135141, 16.913504], [0.630705, 2.647213, 17.535499], [1.896156, 4.77662, 18.103405], [0.630705, 6.869068, 18.689743], [1.89537, 8.959084, 19.299428], [3.159699, 1.096609, 0.282428], [4.424474, 3.189887, 0.879659], [3.160477, 5.278451, 1.488686], [4.424474, 7.415927, 2.040343], [3.1554, 1.945463, 2.667543], [4.424474, 3.988857, 3.272368], [3.125182, 6.180586, 3.77807], [4.424474, 0.685552, 4.386778], [1.892802, 7.332416, 14.486746], [1.891704, 3.11115, 13.50776], [0.630705, 5.170323, 13.954454], [3.157464, 6.933928, 12.39196], [1.896542, 8.991796, 11.900413], [3.156544, 3.645753, 11.464395], [1.890883, 5.671554, 10.693913], [3.150233, 7.766098, 10.088377], [1.88792, 2.370834, 9.639037], [3.156584, 4.437584, 8.99426], [1.895431, 6.494334, 8.237776], [3.144703, 1.125683, 7.849949], [1.874146, 3.148824, 7.283168], [4.424474, 4.961522, 5.855135], [3.102658, 7.144454, 6.136201], [3.11635, 2.606773, 5.172461], [3.15887, 9.380402, 15.152259], [4.424474, 3.924195, 15.788363], [3.159533, 6.05305, 16.301532], [4.424474, 8.133679, 16.913035], [3.159991, 2.646344, 17.535031], [4.424474, 4.778251, 18.104445], [3.15903, 6.868721, 18.69709], [4.424474, 8.962156, 19.299492], [5.68925, 1.096609, 0.282428], [6.95658, 3.199531, 0.885355], [5.688471, 5.278451, 1.488686], [6.961414, 7.420853, 2.029217], [5.693549, 1.945463, 2.667543], [6.953137, 4.003918, 3.313301], [5.723766, 6.180586, 3.77807], [6.978599, 0.678881, 4.389845], [4.424474, 7.335146, 14.484508], [4.424474, 3.111183, 13.511753], [3.159434, 5.167071, 13.961657], [5.691485, 6.933928, 12.39196], [4.424474, 8.984392, 11.913737], [5.692404, 3.645753, 11.464395], [4.424474, 5.666228, 10.709443], [5.698716, 7.766098, 10.088377], [4.424474, 2.364874, 9.672026], [5.692364, 4.437584, 8.99426], [4.424474, 6.557416, 8.305888], [5.704246, 1.125683, 7.849949], [4.424474, 3.071181, 7.327174], [7.018046, 4.928791, 5.666151], [5.746291, 7.144454, 6.136201], [5.732599, 2.606773, 5.172461]]}}, {"cell": "clean Σ5(100) twist boundary", "dft_version": "0.2.0", "k_mesh": [4, 4, 2], "energy_eV": -663116.5369925527, "stress_GPa": [[1.9178, -0.0, -0.0], [-0.0, 1.9178, -0.0], [-0.0, -0.0, 0.3681]], "total_site_moment_bohr_magnetons": 0.0, "start_made_by": "relaxation in the learned potential PET-OMat", "start_angstrom": {"symbols": ["Cu", "Cu", "Cu", "Cu", "Cu", "Cu", "Cu", "Cu", "Cu", "Cu", "Cu", "Cu", "Cu", "Cu", "Cu", "Cu", "Cu", "Cu", "Cu", "Cu", "Cu", "Cu", "Cu", "Cu", "Cu", "Cu", "Cu", "Cu", "Cu", "Cu", "Cu", "Cu", "Cu", "Cu", "Cu", "Cu", "Cu", "Cu", "Cu", "Cu", "Cu", "Cu", "Cu", "Cu", "Cu", "Cu", "Cu", "Cu", "Cu", "Cu", "Cu", "Cu", "Cu", "Cu", "Cu", "Cu", "Cu", "Cu", "Cu", "Cu", "Cu", "Cu", "Cu", "Cu", "Cu", "Cu", "Cu", "Cu", "Cu", "Cu", "Cu", "Cu", "Cu", "Cu", "Cu", "Cu", "Cu", "Cu", "Cu", "Cu", "Cu", "Cu", "Cu", "Cu", "Cu", "Cu", "Cu", "Cu", "Cu", "Cu", "Cu", "Cu", "Cu", "Cu", "Cu", "Cu", "Cu", "Cu", "Cu", "Cu"], "cell": [[7.587539, -2.52918, 0.0], [2.52918, 7.587539, 0.0], [0.0, 0.0, 18.470154]], "positions": [[7.261656, 2.404228, 14.941692], [2.287667, 2.34322, 14.941692], [2.275986, 4.945088, 14.718425], [9.851844, 5.017777, 14.941692], [7.407034, -0.10159, 14.941692], [8.618643, 3.662441, 16.676034], [3.520868, 3.698556, 16.676034], [6.051698, 1.131611, 16.676034], [1.011396, 1.151319, 16.74681], [8.616992, 1.171027, 16.676034], [9.851674, 4.936952, 0.010568], [7.326209, -0.10142, 0.010568], [7.342481, 2.404058, 0.010568], [2.287837, 2.424045, 0.010568], [2.275986, 4.945088, 0.010568], [1.011396, 1.151319, 1.74448], [8.616992, 1.171027, 1.815255], [8.618643, 3.662441, 1.815255], [3.520868, 3.698556, 1.815255], [6.051698, 1.131611, 1.815255], [2.287667, 2.34322, 3.549598], [2.275986, 4.945088, 3.772865], [4.793484, 2.488598, 3.549598], [7.407034, -0.10159, 3.549598], [7.261656, 2.404228, 3.549598], [8.144241, 2.110033, 12.784675], [2.581862, 3.225805, 12.784675], [9.557648, 4.135192, 12.784675], [6.524449, 0.192605, 12.784675], [1.011396, 1.151319, 13.007942], [2.275986, 4.945088, 10.979556], [4.32593, 3.430202, 11.050332], [6.320052, 1.936674, 11.050332], [8.348638, 0.365964, 11.050332], [7.81358, 3.930795, 11.050332], [6.58921, 0.144246, 9.245645], [1.011396, 1.151319, 9.245645], [8.07948, 2.158392, 9.245645], [2.533503, 3.161043, 9.245645], [9.606008, 4.199954, 9.245645], [8.348638, 0.365964, 7.440958], [2.755221, 1.401616, 7.440958], [2.275986, 4.945088, 7.511734], [4.32593, 3.430202, 7.440958], [6.320052, 1.936674, 7.440958], [2.581862, 3.225805, 5.706615], [9.557648, 4.135192, 5.706615], [6.524449, 0.192605, 5.706615], [1.011396, 1.151319, 5.483348], [8.144241, 2.110033, 5.706615], [2.203297, -0.124952, 14.941692], [7.346026, 4.872399, 14.941692], [4.805165, -0.113271, 14.718425], [4.793484, 2.488598, 14.941692], [4.877854, 4.956769, 14.941692], [3.560284, 1.133261, 16.676034], [6.050047, -1.359803, 16.676034], [3.522518, 6.18997, 16.676034], [6.069755, 3.680498, 16.74681], [6.087813, 6.229386, 16.676034], [4.793315, 2.407773, 0.010568], [4.797029, 4.956939, 0.010568], [2.284122, -0.125121, 0.010568], [7.346196, 4.953224, 0.010568], [4.805165, -0.113271, 0.010568], [6.069755, 3.680498, 1.74448], [6.087813, 6.229386, 1.815255], [3.560284, 1.133261, 1.815255], [6.050047, -1.359803, 1.815255], [3.522518, 6.18997, 1.815255], [7.346026, 4.872399, 3.549598], [4.805165, -0.113271, 3.772865], [9.851844, 5.017777, 3.549598], [4.877854, 4.956769, 3.549598], [2.203297, -0.124952, 3.549598], [3.085882, -0.419147, 12.784675], [7.640221, 5.754985, 12.784675], [4.499289, 1.606012, 12.784675], [3.995269, 5.250964, 12.784675], [6.069755, 3.680498, 13.007942], [4.805165, -0.113271, 10.979556], [6.85511, -1.628157, 11.050332], [3.790872, 6.995033, 11.050332], [5.819459, 5.424323, 11.050332], [2.755221, 1.401616, 11.050332], [4.060031, 5.202605, 9.245645], [6.069755, 3.680498, 9.245645], [3.021121, -0.370788, 9.245645], [7.591862, 5.690223, 9.245645], [4.547649, 1.670774, 9.245645], [5.819459, 5.424323, 7.440958], [7.81358, 3.930795, 7.440958], [4.805165, -0.113271, 7.511734], [6.85511, -1.628157, 7.440958], [3.790872, 6.995033, 7.440958], [7.640221, 5.754985, 5.706615], [4.499289, 1.606012, 5.706615], [3.995269, 5.250964, 5.706615], [6.069755, 3.680498, 5.483348], [3.085882, -0.419147, 5.706615]]}, "relaxed_by_dft_angstrom": {"symbols": ["Cu", "Cu", "Cu", "Cu", "Cu", "Cu", "Cu", "Cu", "Cu", "Cu", "Cu", "Cu", "Cu", "Cu", "Cu", "Cu", "Cu", "Cu", "Cu", "Cu", "Cu", "Cu", "Cu", "Cu", "Cu", "Cu", "Cu", "Cu", "Cu", "Cu", "Cu", "Cu", "Cu", "Cu", "Cu", "Cu", "Cu", "Cu", "Cu", "Cu", "Cu", "Cu", "Cu", "Cu", "Cu", "Cu", "Cu", "Cu", "Cu", "Cu", "Cu", "Cu", "Cu", "Cu", "Cu", "Cu", "Cu", "Cu", "Cu", "Cu", "Cu", "Cu", "Cu", "Cu", "Cu", "Cu", "Cu", "Cu", "Cu", "Cu", "Cu", "Cu", "Cu", "Cu", "Cu", "Cu", "Cu", "Cu", "Cu", "Cu", "Cu", "Cu", "Cu", "Cu", "Cu", "Cu", "Cu", "Cu", "Cu", "Cu", "Cu", "Cu", "Cu", "Cu", "Cu", "Cu", "Cu", "Cu", "Cu", "Cu"], "cell": [[7.587539, -2.52918, 0.0], [2.52918, 7.587539, 0.0], [0.0, 0.0, 18.470154]], "positions": [[7.261656, 2.404228, 14.941692], [2.287667, 2.34322, 14.941692], [2.275986, 4.945088, 14.718425], [9.851844, 5.017777, 14.941692], [7.407034, -0.10159, 14.941692], [8.618643, 3.662441, 16.676035], [3.520868, 3.698556, 16.676035], [6.051698, 1.131611, 16.676035], [1.011396, 1.151319, 16.74681], [8.616992, 1.171027, 16.676035], [9.851674, 4.936952, 0.010568], [7.326209, -0.10142, 0.010568], [7.342481, 2.404058, 0.010568], [2.287836, 2.424045, 0.010568], [2.275986, 4.945088, 0.010568], [1.011396, 1.151319, 1.744479], [8.616992, 1.171027, 1.815255], [8.618643, 3.662441, 1.815255], [3.520868, 3.698556, 1.815255], [6.051698, 1.131611, 1.815255], [2.287667, 2.34322, 3.549598], [2.275986, 4.945088, 3.772865], [4.793484, 2.488598, 3.549598], [7.407034, -0.10159, 3.549598], [7.261656, 2.404228, 3.549598], [8.144241, 2.110032, 12.784675], [2.581862, 3.225805, 12.784675], [9.557649, 4.135192, 12.784675], [6.524449, 0.192605, 12.784675], [1.011396, 1.151319, 13.007942], [2.275986, 4.945088, 10.979556], [4.32593, 3.430202, 11.050332], [6.320052, 1.936674, 11.050332], [8.348638, 0.365964, 11.050332], [7.81358, 3.930795, 11.050332], [6.58921, 0.144246, 9.245645], [1.011396, 1.151319, 9.245645], [8.07948, 2.158392, 9.245645], [2.533503, 3.161043, 9.245645], [9.606008, 4.199954, 9.245645], [8.348638, 0.365964, 7.440958], [2.755221, 1.401616, 7.440958], [2.275986, 4.945088, 7.511733], [4.32593, 3.430202, 7.440958], [6.320052, 1.936674, 7.440958], [2.581862, 3.225805, 5.706615], [9.557649, 4.135192, 5.706615], [6.524449, 0.192605, 5.706615], [1.011396, 1.151319, 5.483348], [8.144241, 2.110032, 5.706615], [2.203297, -0.124952, 14.941692], [7.346026, 4.872399, 14.941692], [4.805165, -0.113271, 14.718425], [4.793484, 2.488598, 14.941692], [4.877854, 4.956769, 14.941692], [3.560283, 1.133261, 16.676035], [6.050047, -1.359803, 16.676035], [3.522518, 6.18997, 16.676035], [6.069755, 3.680498, 16.74681], [6.087813, 6.229386, 16.676035], [4.793315, 2.407773, 0.010568], [4.797029, 4.956939, 0.010568], [2.284122, -0.125122, 0.010568], [7.346196, 4.953224, 0.010568], [4.805165, -0.113271, 0.010568], [6.069755, 3.680498, 1.744479], [6.087813, 6.229386, 1.815255], [3.560283, 1.133261, 1.815255], [6.050047, -1.359803, 1.815255], [3.522518, 6.18997, 1.815255], [7.346026, 4.872399, 3.549598], [4.805165, -0.113271, 3.772865], [9.851844, 5.017777, 3.549598], [4.877854, 4.956769, 3.549598], [2.203297, -0.124952, 3.549598], [3.085882, -0.419147, 12.784675], [7.640221, 5.754985, 12.784675], [4.499289, 1.606012, 12.784675], [3.995269, 5.250964, 12.784675], [6.069755, 3.680498, 13.007942], [4.805165, -0.113271, 10.979556], [6.85511, -1.628158, 11.050332], [3.790872, 6.995033, 11.050332], [5.819459, 5.424323, 11.050332], [2.755221, 1.401616, 11.050332], [4.060031, 5.202605, 9.245645], [6.069755, 3.680498, 9.245645], [3.02112, -0.370788, 9.245645], [7.591862, 5.690223, 9.245645], [4.547648, 1.670774, 9.245645], [5.819459, 5.424323, 7.440958], [7.81358, 3.930795, 7.440958], [4.805165, -0.113271, 7.511733], [6.85511, -1.628158, 7.440958], [3.790872, 6.995033, 7.440958], [7.640221, 5.754985, 5.706615], [4.499289, 1.606012, 5.706615], [3.995269, 5.250964, 5.706615], [6.069755, 3.680498, 5.483348], [3.085882, -0.419147, 5.706615]]}}, {"cell": "Σ5(100) twist boundary with one Br", "site": "in place of one Cu, 0.2 Å from site 1, with like sites only 2.35 Å apart, 10 neighbours at 2.41–2.88 Å and the next at 3.25", "energy_from_the_grain_eV": -1.048, "k_mesh": [4, 4, 2], "energy_eV": -659276.7850974294, "stress_GPa": [[0.4521, -0.0314, -0.2319], [-0.0314, 0.2426, -0.1561], [-0.2319, -0.1561, -1.0636]], "total_site_moment_bohr_magnetons": 0.0, "start_made_by": "relaxation in the learned potential PET-OMat", "start_angstrom": {"symbols": ["Cu", "Cu", "Cu", "Cu", "Cu", "Cu", "Cu", "Cu", "Cu", "Cu", "Cu", "Cu", "Cu", "Cu", "Cu", "Cu", "Cu", "Cu", "Cu", "Cu", "Cu", "Cu", "Cu", "Cu", "Cu", "Cu", "Cu", "Cu", "Cu", "Cu", "Cu", "Cu", "Cu", "Cu", "Cu", "Cu", "Cu", "Cu", "Cu", "Cu", "Cu", "Cu", "Cu", "Cu", "Cu", "Cu", "Cu", "Cu", "Cu", "Cu", "Cu", "Cu", "Cu", "Br", "Cu", "Cu", "Cu", "Cu", "Cu", "Cu", "Cu", "Cu", "Cu", "Cu", "Cu", "Cu", "Cu", "Cu", "Cu", "Cu", "Cu", "Cu", "Cu", "Cu", "Cu", "Cu", "Cu", "Cu", "Cu", "Cu", "Cu", "Cu", "Cu", "Cu", "Cu", "Cu", "Cu", "Cu", "Cu", "Cu", "Cu", "Cu", "Cu", "Cu", "Cu", "Cu", "Cu", "Cu", "Cu", "Cu"], "cell": [[7.587539, -2.52918, 0.0], [2.52918, 7.587539, 0.0], [0.0, 0.0, 18.470154]], "positions": [[7.47498, 2.426469, 15.03648], [2.221059, 2.476683, 14.978965], [2.351091, 5.020714, 14.735404], [9.985986, 5.039577, 14.962923], [7.409293, -0.073949, 14.935381], [8.743272, 3.717369, 16.73898], [3.592607, 3.807192, 16.714632], [6.148269, 1.149289, 16.749258], [1.069336, 1.216271, 16.793326], [8.689304, 1.210693, 16.755679], [9.945438, 4.991775, 0.050167], [7.396967, -0.056773, 0.06323], [7.420746, 2.463292, 0.045704], [2.371096, 2.491908, 0.053374], [2.378568, 5.007205, 0.050843], [1.082112, 1.216566, 1.777621], [8.6949, 1.223418, 1.835472], [8.708449, 3.715426, 1.828672], [3.611405, 3.762434, 1.857904], [6.128443, 1.184575, 1.849257], [2.37578, 2.3924, 3.557982], [2.315777, 4.961641, 3.782934], [4.876322, 2.529246, 3.569173], [7.490396, -0.023423, 3.607283], [7.340256, 2.480442, 3.538312], [8.059895, 2.058643, 12.781842], [2.435827, 3.164419, 12.718414], [9.445071, 4.121603, 12.826921], [6.480052, 0.098854, 12.754906], [0.979537, 1.114933, 12.994597], [2.178292, 4.906208, 10.959917], [4.232685, 3.362438, 11.032393], [6.240828, 1.88192, 11.045626], [8.251783, 0.320257, 11.006069], [7.755353, 3.886325, 11.013383], [6.49957, 0.095437, 9.226276], [0.924914, 1.097102, 9.225813], [7.993427, 2.110145, 9.226809], [2.448524, 3.110212, 9.231887], [9.525012, 4.151139, 9.223316], [8.264372, 0.316596, 7.44684], [2.679218, 1.348725, 7.440184], [2.19113, 4.906038, 7.50158], [4.248143, 3.373323, 7.438028], [6.233567, 1.886677, 7.425124], [2.488271, 3.189879, 5.739702], [9.458133, 4.099182, 5.671449], [6.448615, 0.127893, 5.716627], [0.983855, 1.124491, 5.497497], [8.064845, 2.042589, 5.707141], [2.307247, 0.058723, 14.983312], [7.535228, 4.845867, 14.918056], [4.825899, -0.286677, 14.697502], [4.878901, 2.559669, 14.796981], [5.07618, 5.252027, 14.801788], [3.593019, 1.190461, 16.776061], [6.133926, -1.329178, 16.699814], [3.649912, 6.256028, 16.68246], [6.206854, 3.796403, 16.791442], [6.18603, 6.29348, 16.709936], [4.88222, 2.48241, 0.036448], [4.890048, 5.019051, 0.036096], [2.354109, -0.073553, 0.061229], [7.445119, 5.019522, 0.061222], [4.884138, -0.057419, 0.046259], [6.142481, 3.74707, 1.776742], [6.168384, 6.280596, 1.841523], [3.644652, 1.194807, 1.829519], [6.133171, -1.299718, 1.85995], [3.610246, 6.238054, 1.854627], [7.442445, 4.912528, 3.564287], [4.84376, -0.098006, 3.780913], [9.938612, 5.056005, 3.567212], [4.969026, 5.037667, 3.612294], [2.284748, -0.042594, 3.542974], [2.950473, -0.541659, 12.79461], [7.536114, 5.732025, 12.730131], [4.365449, 1.467911, 12.720264], [3.874052, 5.167585, 12.735684], [6.103297, 3.730153, 12.875675], [4.714479, -0.168479, 10.95344], [6.779829, -1.684899, 11.02576], [3.683938, 6.93934, 11.036601], [5.719208, 5.376047, 10.997868], [2.651022, 1.326118, 11.020602], [3.965532, 5.147896, 9.228487], [5.986308, 3.620729, 9.234378], [2.926173, -0.426434, 9.227266], [7.512562, 5.644985, 9.227627], [4.463621, 1.61944, 9.236716], [5.734208, 5.370191, 7.452352], [7.737746, 3.878801, 7.438244], [4.717185, -0.148399, 7.506988], [6.77872, -1.680314, 7.429678], [3.70233, 6.9451, 7.419481], [7.541235, 5.721686, 5.742449], [4.400562, 1.568798, 5.673006], [3.922428, 5.182354, 5.718197], [6.041403, 3.648938, 5.500732], [3.004872, -0.487054, 5.711696]]}, "relaxed_by_dft_angstrom": {"symbols": ["Cu", "Cu", "Cu", "Cu", "Cu", "Cu", "Cu", "Cu", "Cu", "Cu", "Cu", "Cu", "Cu", "Cu", "Cu", "Cu", "Cu", "Cu", "Cu", "Cu", "Cu", "Cu", "Cu", "Cu", "Cu", "Cu", "Cu", "Cu", "Cu", "Cu", "Cu", "Cu", "Cu", "Cu", "Cu", "Cu", "Cu", "Cu", "Cu", "Cu", "Cu", "Cu", "Cu", "Cu", "Cu", "Cu", "Cu", "Cu", "Cu", "Cu", "Cu", "Cu", "Cu", "Br", "Cu", "Cu", "Cu", "Cu", "Cu", "Cu", "Cu", "Cu", "Cu", "Cu", "Cu", "Cu", "Cu", "Cu", "Cu", "Cu", "Cu", "Cu", "Cu", "Cu", "Cu", "Cu", "Cu", "Cu", "Cu", "Cu", "Cu", "Cu", "Cu", "Cu", "Cu", "Cu", "Cu", "Cu", "Cu", "Cu", "Cu", "Cu", "Cu", "Cu", "Cu", "Cu", "Cu", "Cu", "Cu", "Cu"], "cell": [[7.587539, -2.52918, 0.0], [2.52918, 7.587539, 0.0], [0.0, 0.0, 18.470154]], "positions": [[7.478411, 2.423609, 15.037022], [2.211878, 2.483792, 14.97655], [2.345469, 5.030028, 14.734076], [9.987864, 5.041087, 14.963338], [7.405585, -0.077961, 14.939823], [8.744734, 3.718764, 16.744278], [3.590903, 3.804363, 16.718384], [6.146832, 1.150761, 16.753571], [1.069232, 1.215204, 16.799961], [8.688157, 1.212467, 16.758119], [9.945958, 4.990704, 0.055355], [7.397174, -0.057395, 0.067768], [7.419934, 2.458409, 0.050338], [2.371531, 2.493144, 0.056083], [2.378788, 5.006832, 0.056605], [1.082795, 1.21799, 1.779355], [8.694728, 1.219953, 1.840691], [8.706794, 3.710066, 1.831177], [3.611708, 3.762109, 1.861669], [6.128705, 1.18545, 1.852392], [2.375839, 2.391732, 3.56124], [2.319101, 4.961597, 3.785334], [4.876401, 2.524931, 3.566745], [7.486544, -0.026658, 3.608823], [7.341335, 2.479767, 3.540938], [8.062465, 2.059398, 12.778505], [2.429065, 3.164207, 12.710248], [9.448729, 4.1205, 12.825389], [6.48186, 0.099941, 12.752425], [0.976246, 1.115926, 12.991676], [2.181137, 4.90566, 10.951772], [4.231086, 3.361364, 11.027497], [6.241989, 1.880578, 11.04266], [8.249638, 0.320058, 10.998709], [7.761503, 3.886995, 11.010954], [6.500539, 0.096166, 9.220615], [0.922761, 1.095972, 9.219682], [7.992641, 2.109109, 9.224561], [2.450009, 3.107324, 9.231047], [9.524918, 4.152586, 9.218547], [8.266988, 0.319948, 7.446158], [2.67978, 1.346613, 7.440806], [2.191837, 4.903073, 7.504128], [4.248326, 3.37328, 7.440589], [6.230815, 1.885409, 7.426051], [2.489681, 3.188314, 5.741484], [9.460592, 4.098642, 5.67474], [6.450161, 0.130031, 5.718219], [0.980261, 1.124027, 5.499157], [8.064674, 2.046506, 5.709262], [2.302586, 0.067057, 14.98445], [7.544425, 4.845815, 14.919409], [4.823625, -0.290244, 14.704791], [4.877436, 2.588846, 14.773373], [5.083928, 5.272204, 14.794803], [3.590187, 1.189431, 16.781227], [6.135216, -1.326509, 16.704134], [3.647566, 6.252674, 16.68188], [6.211486, 3.796219, 16.802277], [6.186594, 6.294337, 16.714372], [4.879742, 2.481997, 0.045494], [4.890606, 5.019341, 0.038171], [2.352498, -0.076519, 0.064632], [7.449061, 5.019351, 0.065374], [4.883515, -0.056812, 0.04983], [6.142412, 3.74798, 1.779069], [6.168865, 6.277347, 1.84369], [3.642039, 1.192048, 1.830783], [6.133609, -1.302589, 1.861953], [3.611488, 6.240214, 1.856686], [7.441428, 4.91007, 3.56783], [4.845677, -0.09764, 3.779031], [9.93795, 5.051569, 3.56788], [4.966083, 5.036452, 3.611964], [2.285681, -0.042822, 3.544958], [2.948175, -0.551024, 12.797525], [7.54138, 5.738553, 12.734635], [4.36047, 1.457562, 12.707885], [3.87366, 5.162615, 12.72709], [6.110393, 3.739533, 12.858978], [4.715392, -0.174037, 10.946262], [6.781428, -1.684604, 11.023547], [3.680539, 6.938758, 11.033428], [5.718187, 5.377602, 10.99195], [2.64445, 1.32286, 11.019842], [3.967744, 5.149339, 9.22274], [5.987345, 3.619189, 9.233797], [2.922464, -0.427652, 9.225083], [7.515147, 5.642995, 9.224836], [4.461932, 1.618264, 9.237759], [5.738503, 5.371124, 7.452098], [7.738925, 3.878557, 7.438341], [4.714927, -0.149993, 7.507406], [6.777996, -1.677091, 7.426367], [3.700913, 6.942981, 7.416193], [7.543968, 5.721984, 5.741082], [4.401537, 1.569181, 5.674174], [3.925653, 5.180005, 5.721337], [6.039028, 3.647646, 5.501847], [3.003912, -0.486988, 5.711101]]}}, {"cell": "Σ5(100) twist boundary with one Br", "site": "in place of one Cu, 0.1 Å from site 2, 12 neighbours at 2.65–2.83 Å and the next at 3.53", "energy_from_the_grain_eV": -0.946, "k_mesh": [4, 4, 2], "energy_eV": -659276.6725837508, "stress_GPa": [[0.3769, 0.0, -0.0], [0.0, 0.3769, -0.0], [-0.0, -0.0, -1.235]], "total_site_moment_bohr_magnetons": 0.0, "start_made_by": "relaxation in the learned potential PET-OMat", "start_angstrom": {"symbols": ["Cu", "Cu", "Cu", "Cu", "Cu", "Cu", "Cu", "Cu", "Cu", "Cu", "Cu", "Cu", "Cu", "Cu", "Cu", "Cu", "Cu", "Cu", "Cu", "Cu", "Cu", "Br", "Cu", "Cu", "Cu", "Cu", "Cu", "Cu", "Cu", "Cu", "Cu", "Cu", "Cu", "Cu", "Cu", "Cu", "Cu", "Cu", "Cu", "Cu", "Cu", "Cu", "Cu", "Cu", "Cu", "Cu", "Cu", "Cu", "Cu", "Cu", "Cu", "Cu", "Cu", "Cu", "Cu", "Cu", "Cu", "Cu", "Cu", "Cu", "Cu", "Cu", "Cu", "Cu", "Cu", "Cu", "Cu", "Cu", "Cu", "Cu", "Cu", "Cu", "Cu", "Cu", "Cu", "Cu", "Cu", "Cu", "Cu", "Cu", "Cu", "Cu", "Cu", "Cu", "Cu", "Cu", "Cu", "Cu", "Cu", "Cu", "Cu", "Cu", "Cu", "Cu", "Cu", "Cu", "Cu", "Cu", "Cu", "Cu"], "cell": [[7.587539, -2.52918, 0.0], [2.52918, 7.587539, 0.0], [0.0, 0.0, 18.470154]], "positions": [[7.261417, 2.407444, 14.93402], [2.288637, 2.345733, 14.93402], [2.276703, 4.948557, 14.715262], [9.852308, 5.022202, 14.93402], [7.411462, -0.098828, 14.932046], [8.621476, 3.666044, 16.658131], [3.519469, 3.70189, 16.658131], [6.052188, 1.132584, 16.652495], [1.012113, 1.154788, 16.725794], [8.617575, 1.176611, 16.658131], [9.856982, 4.948764, -0.019306], [7.31663, -0.105416, -0.028334], [7.334855, 2.412117, -0.019306], [2.283963, 2.41917, -0.019306], [2.276703, 4.948557, -0.00773], [1.012113, 1.154788, 1.728963], [8.575599, 1.14516, 1.734923], [8.590025, 3.70802, 1.734923], [3.55092, 3.659915, 1.734923], [6.044136, 1.135646, 1.78605], [2.285913, 2.24013, 3.56988], [2.276703, 4.948557, 3.889184], [4.759878, 2.472295, 3.536987], [7.387979, -0.063798, 3.536987], [7.155815, 2.410167, 3.56988], [8.148187, 2.113195, 12.78919], [2.582885, 3.232502, 12.78919], [9.55806, 4.135432, 12.78919], [6.523995, 0.201373, 12.789505], [1.012113, 1.154788, 13.010041], [2.276703, 4.948557, 10.990182], [4.325746, 3.434259, 11.065262], [6.32067, 1.942977, 11.068442], [8.349944, 0.370335, 11.065262], [7.815199, 3.933675, 11.065262], [6.586584, 0.146413, 9.279487], [1.012113, 1.154788, 9.275036], [8.079307, 2.16015, 9.270853], [2.53593, 3.163622, 9.270853], [9.605014, 4.204312, 9.270853], [8.343548, 0.3592, 7.484316], [2.771485, 1.388948, 7.488127], [2.276703, 4.948557, 7.539021], [4.33688, 3.427864, 7.484316], [6.304633, 1.924595, 7.488127], [2.571288, 3.14522, 5.801442], [9.569657, 4.222714, 5.801442], [6.527042, 0.178679, 5.719798], [1.012113, 1.154788, 5.51189], [8.060905, 2.124792, 5.801442], [2.200303, -0.120776, 14.932046], [7.346037, 4.872157, 14.932046], [4.805882, -0.109802, 14.711135], [4.794908, 2.495777, 14.932046], [4.879527, 4.960491, 14.93402], [3.563496, 1.136504, 16.652495], [6.048269, -1.356108, 16.652495], [3.52337, 6.191323, 16.658131], [6.070472, 3.683967, 16.725794], [6.088757, 6.23535, 16.652495], [4.801496, 2.400945, -0.028334], [4.80609, 4.955818, -0.019306], [2.295135, -0.114188, -0.028334], [7.339449, 4.96699, -0.028334], [4.805882, -0.109802, -0.014969], [6.070472, 3.683967, 1.728963], [6.096809, 6.232288, 1.78605], [3.560434, 1.128451, 1.78605], [6.051331, -1.348056, 1.78605], [3.565346, 6.222774, 1.734923], [7.381067, 4.89564, 3.536987], [4.805882, -0.109802, 3.77328], [9.855032, 5.127804, 3.56988], [4.98513, 4.957768, 3.56988], [2.223785, -0.155807, 3.536987], [3.08777, -0.420978, 12.789505], [7.646238, 5.759624, 12.789505], [4.494707, 1.608311, 12.789505], [3.992758, 5.254739, 12.78919], [6.070472, 3.683967, 13.010041], [4.805882, -0.109802, 11.001687], [6.858661, -1.62459, 11.068442], [3.791001, 6.9976, 11.065262], [5.820275, 5.424958, 11.068442], [2.753103, 1.404985, 11.068442], [4.061638, 5.207785, 9.270853], [6.070472, 3.683967, 9.275036], [3.025181, -0.366017, 9.279487], [7.591278, 5.697035, 9.279487], [4.549667, 1.670899, 9.279487], [5.836312, 5.44334, 7.488127], [7.804065, 3.940071, 7.484316], [4.805882, -0.109802, 7.534179], [6.84028, -1.608553, 7.488127], [3.797397, 7.008734, 7.484316], [7.623544, 5.756577, 5.719798], [4.517401, 1.611358, 5.719798], [4.08004, 5.243142, 5.801442], [6.070472, 3.683967, 5.51189], [3.084723, -0.398284, 5.719798]]}, "relaxed_by_dft_angstrom": {"symbols": ["Cu", "Cu", "Cu", "Cu", "Cu", "Cu", "Cu", "Cu", "Cu", "Cu", "Cu", "Cu", "Cu", "Cu", "Cu", "Cu", "Cu", "Cu", "Cu", "Cu", "Cu", "Br", "Cu", "Cu", "Cu", "Cu", "Cu", "Cu", "Cu", "Cu", "Cu", "Cu", "Cu", "Cu", "Cu", "Cu", "Cu", "Cu", "Cu", "Cu", "Cu", "Cu", "Cu", "Cu", "Cu", "Cu", "Cu", "Cu", "Cu", "Cu", "Cu", "Cu", "Cu", "Cu", "Cu", "Cu", "Cu", "Cu", "Cu", "Cu", "Cu", "Cu", "Cu", "Cu", "Cu", "Cu", "Cu", "Cu", "Cu", "Cu", "Cu", "Cu", "Cu", "Cu", "Cu", "Cu", "Cu", "Cu", "Cu", "Cu", "Cu", "Cu", "Cu", "Cu", "Cu", "Cu", "Cu", "Cu", "Cu", "Cu", "Cu", "Cu", "Cu", "Cu", "Cu", "Cu", "Cu", "Cu", "Cu", "Cu"], "cell": [[7.587539, -2.52918, 0.0], [2.52918, 7.587539, 0.0], [0.0, 0.0, 18.470154]], "positions": [[7.261236, 2.408385, 14.932414], [2.287695, 2.345551, 14.932414], [2.276703, 4.948557, 14.720155], [9.85325, 5.022383, 14.932414], [7.411131, -0.096672, 14.92967], [8.619262, 3.665598, 16.655886], [3.521683, 3.702337, 16.655886], [6.051385, 1.136171, 16.647526], [1.012113, 1.154788, 16.723724], [8.618021, 1.174397, 16.655886], [9.856496, 4.94879, -0.0225], [7.313705, -0.105053, -0.034716], [7.334829, 2.411631, -0.0225], [2.284449, 2.419145, -0.0225], [2.276703, 4.948557, -0.012995], [1.012113, 1.154788, 1.723054], [8.571767, 1.141117, 1.728668], [8.585982, 3.711852, 1.728668], [3.554963, 3.656082, 1.728668], [6.043847, 1.134161, 1.783297], [2.280356, 2.23904, 3.567334], [2.276703, 4.948557, 3.903833], [4.76332, 2.463147, 3.536328], [7.378832, -0.06724, 3.536328], [7.154725, 2.415724, 3.567334], [8.148619, 2.112507, 12.790182], [2.583573, 3.232934, 12.790182], [9.557372, 4.135, 12.790182], [6.525732, 0.197377, 12.787982], [1.012113, 1.154788, 13.007175], [2.276703, 4.948557, 10.988825], [4.324471, 3.436056, 11.065588], [6.321137, 1.941268, 11.070273], [8.35174, 0.371609, 11.065588], [7.816474, 3.931879, 11.065588], [6.588022, 0.146035, 9.28416], [1.012113, 1.154788, 9.279919], [8.077912, 2.159779, 9.271845], [2.536301, 3.162227, 9.271845], [9.604643, 4.205707, 9.271845], [8.342485, 0.357788, 7.48777], [2.772288, 1.384967, 7.494268], [2.276703, 4.948557, 7.544834], [4.338292, 3.426801, 7.48777], [6.300652, 1.923792, 7.494268], [2.568588, 3.138317, 5.812879], [9.572356, 4.229617, 5.812879], [6.525593, 0.183086, 5.721646], [1.012113, 1.154788, 5.516267], [8.054002, 2.127492, 5.812879], [2.200634, -0.122932, 14.92967], [7.348192, 4.872488, 14.92967], [4.805882, -0.109802, 14.709599], [4.792752, 2.495446, 14.92967], [4.879709, 4.95955, 14.932414], [3.559909, 1.1357, 16.647526], [6.051855, -1.355305, 16.647526], [3.522924, 6.193537, 16.655886], [6.070472, 3.683967, 16.723724], [6.08956, 6.231764, 16.647526], [4.801133, 2.39802, -0.034716], [4.806116, 4.956303, -0.0225], [2.29806, -0.114551, -0.034716], [7.339812, 4.969915, -0.034716], [4.805882, -0.109802, -0.02327], [6.070472, 3.683967, 1.723054], [6.097097, 6.233774, 1.783297], [3.561919, 1.128163, 1.783297], [6.049846, -1.347767, 1.783297], [3.569178, 6.226818, 1.728668], [7.377625, 4.904787, 3.536328], [4.805882, -0.109802, 3.77177], [9.860589, 5.128895, 3.567334], [4.98622, 4.95221, 3.567334], [2.232933, -0.152365, 3.536328], [3.086033, -0.416981, 12.787982], [7.642242, 5.757887, 12.787982], [4.498703, 1.610047, 12.787982], [3.992326, 5.255428, 12.790182], [6.070472, 3.683967, 13.007175], [4.805882, -0.109802, 11.001939], [6.856953, -1.625057, 11.070273], [3.789205, 6.996325, 11.065588], [5.819808, 5.426667, 11.070273], [2.754812, 1.405452, 11.070273], [4.063033, 5.208156, 9.271845], [6.070472, 3.683967, 9.279919], [3.023743, -0.36564, 9.28416], [7.5909, 5.695597, 9.28416], [4.550045, 1.672337, 9.28416], [5.840293, 5.444143, 7.494268], [7.802653, 3.941134, 7.48777], [4.805882, -0.109802, 7.540965], [6.839477, -1.604572, 7.494268], [3.798459, 7.010147, 7.48777], [7.627951, 5.758026, 5.721646], [4.512994, 1.609909, 5.721646], [4.086943, 5.240443, 5.812879], [6.070472, 3.683967, 5.516267], [3.086172, -0.402691, 5.721646]]}}, {"cell": "Σ5(100) twist boundary with one Br", "site": "in place of one Cu, 0.4 Å from site 4, 12 neighbours at 2.62–2.87 Å and the next at 3.55", "energy_from_the_grain_eV": -0.919, "k_mesh": [4, 4, 2], "energy_eV": -659276.6400882027, "stress_GPa": [[-0.1192, 0.0, 0.0], [0.0, -0.1192, -0.0], [0.0, -0.0, -1.3193]], "total_site_moment_bohr_magnetons": 0.0, "start_made_by": "relaxation in the learned potential PET-OMat", "start_angstrom": {"symbols": ["Cu", "Cu", "Cu", "Cu", "Cu", "Cu", "Cu", "Cu", "Cu", "Cu", "Cu", "Cu", "Cu", "Cu", "Cu", "Cu", "Cu", "Cu", "Cu", "Cu", "Cu", "Cu", "Cu", "Cu", "Cu", "Cu", "Cu", "Cu", "Cu", "Cu", "Cu", "Cu", "Cu", "Cu", "Cu", "Cu", "Cu", "Cu", "Cu", "Cu", "Cu", "Cu", "Cu", "Cu", "Cu", "Cu", "Cu", "Cu", "Cu", "Cu", "Cu", "Cu", "Cu", "Cu", "Cu", "Cu", "Cu", "Cu", "Cu", "Cu", "Cu", "Cu", "Cu", "Cu", "Cu", "Cu", "Cu", "Cu", "Cu", "Cu", "Cu", "Cu", "Cu", "Cu", "Cu", "Cu", "Cu", "Cu", "Cu", "Cu", "Cu", "Cu", "Cu", "Cu", "Cu", "Cu", "Cu", "Cu", "Cu", "Cu", "Cu", "Cu", "Br", "Cu", "Cu", "Cu", "Cu", "Cu", "Cu", "Cu"], "cell": [[7.587539, -2.52918, 0.0], [2.52918, 7.587539, 0.0], [0.0, 0.0, 18.470154]], "positions": [[7.257107, 2.408285, 14.975843], [2.287795, 2.341424, 14.975843], [2.276702, 4.948558, 14.749773], [9.853148, 5.026512, 14.975843], [7.408814, -0.096598, 14.97358], [8.622139, 3.665965, 16.693747], [3.518804, 3.70197, 16.693747], [6.050171, 1.132698, 16.699496], [1.012112, 1.154788, 16.766679], [8.617653, 1.177276, 16.693747], [9.856692, 4.936339, 0.016251], [7.332469, -0.099013, 0.017214], [7.347279, 2.411829, 0.016251], [2.284251, 2.431596, 0.016251], [2.276702, 4.948558, 0.020811], [1.012112, 1.154788, 1.761706], [8.616428, 1.169704, 1.815103], [8.614567, 3.667191, 1.815103], [3.526376, 3.700744, 1.815103], [6.074674, 1.158437, 1.791086], [2.259134, 2.38702, 3.529089], [2.276702, 4.948558, 3.77037], [4.782096, 2.483978, 3.597101], [7.399661, -0.086017, 3.597101], [7.302703, 2.436946, 3.529089], [8.145509, 2.107187, 12.833081], [2.588892, 3.229826, 12.833081], [9.55205, 4.138109, 12.833081], [6.522202, 0.197481, 12.827505], [1.012112, 1.154788, 13.050058], [2.276702, 4.948558, 11.04057], [4.328699, 3.44157, 11.117016], [6.319241, 1.939072, 11.098753], [8.357253, 0.36738, 11.117016], [7.812244, 3.926365, 11.117016], [6.61528, 0.159797, 9.321395], [1.012112, 1.154788, 9.314195], [8.093406, 2.170116, 9.308608], [2.525963, 3.177723, 9.308608], [9.614979, 4.190212, 9.308608], [8.28059, 0.415216, 7.454079], [2.641353, 1.472649, 7.515272], [2.276702, 4.948558, 7.560341], [4.280863, 3.364907, 7.454079], [6.388332, 2.054726, 7.515272], [2.480109, 3.254328, 5.733444], [9.660833, 4.113607, 5.733444], [6.066812, 1.162672, 5.238257], [1.012112, 1.154788, 5.52363], [8.170012, 2.21597, 5.733444], [2.202949, -0.123006, 14.97358], [7.348265, 4.874804, 14.97358], [4.805881, -0.109802, 14.751859], [4.792677, 2.493131, 14.97358], [4.883836, 4.95965, 14.975843], [3.563381, 1.134488, 16.699496], [6.048382, -1.354091, 16.699496], [3.523289, 6.19066, 16.693747], [6.070471, 3.683968, 16.766679], [6.090772, 6.235237, 16.699496], [4.795093, 2.416786, 0.017214], [4.793663, 4.956106, 0.016251], [2.279293, -0.12059, 0.017214], [7.34585, 4.951149, 0.017214], [4.805881, -0.109802, 0.035006], [6.070471, 3.683968, 1.761706], [6.066269, 6.209498, 1.791086], [3.537642, 1.158991, 1.791086], [6.07412, -1.378595, 1.791086], [3.524515, 6.198231, 1.815103], [7.358847, 4.883957, 3.597101], [4.805881, -0.109802, 3.510389], [9.881809, 4.980916, 3.529089], [4.83824, 4.930989, 3.529089], [2.212101, -0.133587, 3.597101], [3.08956, -0.417085, 12.827505], [7.642344, 5.761416, 12.827505], [4.498598, 1.606519, 12.827505], [3.995433, 5.260748, 12.833081], [6.070471, 3.683968, 13.050058], [4.805881, -0.109802, 11.024146], [6.854755, -1.623162, 11.098753], [3.783689, 7.000555, 11.117016], [5.821702, 5.428863, 11.098753], [2.757007, 1.403558, 11.098753], [4.047537, 5.197819, 9.308608], [6.070471, 3.683968, 9.314195], [2.996483, -0.379401, 9.321395], [7.60466, 5.668339, 9.321395], [4.536282, 1.699596, 9.321395], [5.752611, 5.313209, 7.515272], [7.860079, 4.003028, 7.454079], [4.805881, -0.109802, 7.168439], [6.970409, -1.692253, 7.515272], [3.860352, 6.952719, 7.454079], [8.607535, 6.216806, 5.238257], [3.533408, 1.151129, 5.238257], [3.970931, 5.151965, 5.733444], [6.070471, 3.683968, 5.52363], [3.54495, -1.382276, 5.238257]]}, "relaxed_by_dft_angstrom": {"symbols": ["Cu", "Cu", "Cu", "Cu", "Cu", "Cu", "Cu", "Cu", "Cu", "Cu", "Cu", "Cu", "Cu", "Cu", "Cu", "Cu", "Cu", "Cu", "Cu", "Cu", "Cu", "Cu", "Cu", "Cu", "Cu", "Cu", "Cu", "Cu", "Cu", "Cu", "Cu", "Cu", "Cu", "Cu", "Cu", "Cu", "Cu", "Cu", "Cu", "Cu", "Cu", "Cu", "Cu", "Cu", "Cu", "Cu", "Cu", "Cu", "Cu", "Cu", "Cu", "Cu", "Cu", "Cu", "Cu", "Cu", "Cu", "Cu", "Cu", "Cu", "Cu", "Cu", "Cu", "Cu", "Cu", "Cu", "Cu", "Cu", "Cu", "Cu", "Cu", "Cu", "Cu", "Cu", "Cu", "Cu", "Cu", "Cu", "Cu", "Cu", "Cu", "Cu", "Cu", "Cu", "Cu", "Cu", "Cu", "Cu", "Cu", "Cu", "Cu", "Cu", "Br", "Cu", "Cu", "Cu", "Cu", "Cu", "Cu", "Cu"], "cell": [[7.587539, -2.52918, 0.0], [2.52918, 7.587539, 0.0], [0.0, 0.0, 18.470154]], "positions": [[7.256785, 2.404929, 14.976961], [2.29115, 2.341101, 14.976961], [2.276702, 4.948558, 14.750665], [9.849793, 5.026834, 14.976961], [7.410607, -0.099505, 14.97763], [8.619717, 3.664079, 16.69056], [3.521225, 3.703856, 16.69056], [6.048949, 1.133081, 16.701503], [1.012112, 1.154788, 16.772057], [8.619539, 1.174854, 16.69056], [9.854889, 4.934738, 0.013041], [7.333774, -0.094544, 0.016489], [7.34888, 2.410026, 0.013041], [2.286053, 2.433197, 0.013041], [2.276702, 4.948558, 0.012496], [1.012112, 1.154788, 1.752771], [8.619349, 1.170709, 1.810139], [8.615572, 3.66427, 1.810139], [3.52537, 3.703666, 1.810139], [6.075703, 1.163429, 1.787464], [2.25583, 2.390143, 3.530073], [2.276702, 4.948558, 3.768627], [4.784541, 2.482367, 3.578095], [7.39805, -0.088461, 3.578095], [7.305826, 2.440249, 3.530073], [8.142695, 2.11469, 12.834564], [2.581389, 3.227011, 12.834564], [9.559554, 4.140924, 12.834564], [6.523879, 0.200858, 12.834942], [1.012112, 1.154788, 13.049772], [2.276702, 4.948558, 11.041008], [4.323431, 3.444045, 11.121738], [6.314111, 1.939125, 11.105283], [8.359728, 0.372648, 11.121738], [7.817511, 3.92389, 11.121738], [6.616084, 0.161667, 9.333099], [1.012112, 1.154788, 9.315784], [8.089438, 2.167335, 9.312499], [2.528745, 3.173755, 9.312499], [9.612198, 4.19418, 9.312499], [8.297925, 0.414462, 7.472997], [2.647414, 1.468825, 7.514508], [2.276702, 4.948558, 7.569728], [4.281617, 3.382242, 7.472997], [6.384508, 2.048665, 7.514508], [2.485377, 3.255159, 5.741999], [9.655565, 4.112776, 5.741999], [6.069276, 1.169668, 5.215592], [1.012112, 1.154788, 5.521791], [8.170842, 2.210702, 5.741999], [2.201156, -0.120099, 14.97763], [7.345358, 4.873012, 14.97763], [4.805881, -0.109802, 14.751743], [4.795585, 2.494924, 14.97763], [4.884158, 4.963006, 14.976961], [3.562998, 1.133266, 16.701503], [6.048764, -1.35287, 16.701503], [3.521404, 6.193081, 16.69056], [6.070471, 3.683968, 16.772057], [6.091993, 6.234854, 16.701503], [4.790623, 2.418091, 0.016489], [4.792063, 4.957909, 0.013041], [2.277988, -0.12506, 0.016489], [7.350319, 4.949844, 0.016489], [4.805881, -0.109802, 0.038964], [6.070471, 3.683968, 1.752771], [6.06524, 6.204506, 1.787464], [3.532651, 1.160019, 1.787464], [6.079112, -1.379623, 1.787464], [3.521594, 6.197226, 1.810139], [7.356402, 4.885569, 3.578095], [4.805881, -0.109802, 3.495673], [9.885112, 4.977793, 3.530073], [4.835117, 4.927686, 3.530073], [2.213713, -0.131143, 3.578095], [3.087883, -0.420462, 12.834942], [7.645721, 5.759739, 12.834942], [4.495222, 1.608196, 12.834942], [3.998248, 5.253245, 12.834564], [6.070471, 3.683968, 13.049772], [4.805881, -0.109802, 11.036765], [6.854808, -1.618032, 11.105283], [3.781214, 6.995287, 11.121738], [5.826832, 5.428811, 11.105283], [2.756955, 1.398428, 11.105283], [4.051504, 5.2006, 9.312499], [6.070471, 3.683968, 9.315784], [2.995679, -0.381271, 9.333099], [7.60653, 5.667535, 9.333099], [4.534412, 1.7004, 9.333099], [5.756434, 5.31927, 7.514508], [7.859325, 3.985693, 7.472997], [4.805881, -0.109802, 7.121199], [6.964348, -1.688429, 7.514508], [3.843017, 6.953473, 7.472997], [8.614532, 6.214342, 5.215592], [3.526411, 1.153593, 5.215592], [3.9701, 5.157233, 5.741999], [6.070471, 3.683968, 5.521791], [3.542486, -1.389272, 5.215592]]}}], "run_times": ["r²SCAN equation of state in the DFT code (1 atoms): 16 s on 16 vCPUs (Intel Xeon).", "vibrations with the learned potential PET-OMat (108 atoms): 66 s on 16 vCPUs (Intel Xeon).", "search for sites, and vibrations, with the learned potential PET-OMat, 4 runs (88 to 108 atoms): 89 to 338 s each on 16 vCPUs (AMD EPYC, Intel Xeon).", "r²SCAN relaxation, 14 runs (88 to 108 atoms): 35 to 800 s each on 16 vCPUs (AMD EPYC, Intel Xeon).", "search for the boundary's structure with the learned potential PET-OMat, 3 runs (88 to 100 atoms): 44 to 54 s each on 16 vCPUs (Intel Xeon)."]}